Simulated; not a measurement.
{"series": "N atoms in place of O in amorphous Ga₂O₃", "what_changes": "the site, named by the metals about the O that was taken out", "about": "These values are gathered from the members' own records, and the series may have further members that aren't given here. A pair of members is compared in the methods that have both. The methods disagree on it if two put it in opposite orders, each by more than any stated margin, and it's otherwise too close to tell if one is within that margin. Signs are counted likewise. A percentage is null where the mean size is within the margin. Agreement between methods doesn't show that they're right.", "quantities": [{"quantity": "the level (+1/−1) from the conduction edge, in eV", "methods_and_checks": ["Plane-wave PAW DFT in our DFT code, in periodic amorphous cells of about 72 metal atoms that a learned potential quenched and r²SCAN relaxed. r²SCAN found the structures, and the hybrids are single points there. DD-PBE0 has 1/ε∞ of exact exchange, and HISS is a double range-separated hybrid. Each site is an O that was chosen at random, apart from its cell's others. \"HSE06, relaxed\" is no single point, but has each structure converged again in HSE06. At each charge DFT relaxed starting structures about the site. Where a first round of those gave a form of the wanted sort, with an even number of electrons, a learned potential proposed more. The lowest form of that sort was taken, which needn't be the lowest in the cell. Where hops were searched, it then settled, step by step, into any lower minimum that it reaches with its charge kept, either over less than 0.2 eV or, if that minimum is no hop away, by a way no higher than its lowest hop. The film wasn't annealed about it. At −1 it's the ion N³⁻ at the chosen O's site, or within 2.5 Å of it. At 0 that N has one hole, and at +1 it's bonded to a neighbouring O, wherever the two then lie. A lone N with two holes, or one that is bonded to several O, wasn't searched. A single hole counts as trapped if two atoms have at least 0.45 of its spin in r²SCAN, by Hirshfeld's moments. r²SCAN tends to spread a hole, and to distort the film too little about it. It may find none where a hybrid would, and the hybrids' single points may bind one too weakly. That, or a missed form, would make the correlation energy U too low. A formation energy has the Fermi level at the same method's conduction edge, counts N from ½N₂ and O from ½O₂ at rest, and has Kumagai and Oba's correction for a charge's images. A level (q/q′) is the Fermi level at which those charges' lowest forms tie. Unless they say otherwise, levels are counted from the same method's conduction edge in the perfect cell, with its atoms at rest, so a positive one is in the band. The valence edge is that cell's highest filled level, and a level under it means that the holes would rather be in the band. Two charges' forms may lie at different places, and what is calculated from both then includes the energy of that move. A site that has no such form, as one that traps nothing, has no value. At 30 sites of ten such defects in three compositions, r²SCAN's search was repeated with up to twice the starts and other random shakes. Of their 55 forms, 51 kept their energy within 0.05 eV. The other four differed by 0.3 to 0.5 eV (20 to 35% of r²SCAN's mean gap), two each way, so a search can miss a lower form. In cells four times as large, relaxed again in r²SCAN at the lower cutoff and with no new search, 55 formation energies moved by 0.13 eV, and 39 levels by 0.12 (root mean squares; both about 9% of that gap). Those of charged added O, of two holes and of two trapped electrons moved by up to 0.5. At the same structures, 16 r²SCAN levels differed in VASP by 0.04 eV, and 47 formation energies by 0.08 (root mean squares; 3 and 6% of that gap). From each method's conduction edge, 27 two-electron levels of added O, and of N, F or Cl in an O's place, lay on average 0.60 eV higher in r²SCAN than in the RPA with G₀W₀'s edge, and 0.42 higher in HSE06 (20 and 14% of G₀W₀'s gap). DD-PBE0's and HISS's differed from the RPA's by 2 and 4% of it (root mean squares). No energy or level of this defect in an amorphous film was compared with a measurement, so those and their trends with composition are unchecked. In crystals, the enthalpies of making Zn₃N₂, GaN and InN from their metals' oxides and N₂, with O₂ given off, were compared with measured ones, at 298 K and with r²SCAN's harmonic modes. HSE06's were 8% too low (0.39 eV for each N; a root mean square), which misses our bar of 0.2 eV, DD-PBE0's 8%, r²SCAN's 6% and HISS's 3%. HSE06's changes between metals were off by 22% of the measured changes, within our bar of 50%. In crystalline ZnO, the (0/−1) level's depth under the conduction edge was compared with a measured optical threshold. HSE06's was 45% too shallow (0.95 eV), which misses our bar of 0.3 eV, r²SCAN's 72%, DD-PBE0's 30% and HISS's 27%, though a threshold can overstate a level's depth. There HSE06 puts most of the neutral form's hole on N, as is observed. The level's change between oxides is unchecked. HSE06's gap of amorphous InGaZnO₄ is 21% under measured ones, and DD-PBE0's and HISS's are 8 to 9% over."], "members": [{"member": "cell 1, site 108 (Ga3)", "r²SCAN": -1.15, "HSE06": -1.36, "DD-PBE0": -1.92, "HISS": -1.85, "HSE06, relaxed": -1.39}, {"member": "cell 1, site 80 (Ga3)", "note": "Its charges' forms lie 2.1 Å apart.", "r²SCAN": -1.4, "HSE06": -1.62, "DD-PBE0": -2.17, "HISS": -2.06, "HSE06, relaxed": -1.64}, {"member": "cell 2, site 148 (Ga3)", "r²SCAN": -0.95, "HSE06": -1.18, "DD-PBE0": -1.75, "HISS": -1.66, "HSE06, relaxed": -1.21}, {"member": "cell 2, site 154 (Ga3)", "note": "Its charges' forms lie 2.6 Å apart.", "r²SCAN": -1.14, "HSE06": -1.37, "DD-PBE0": -1.95, "HISS": -1.85, "HSE06, relaxed": -1.39}, {"member": "cell 3, site 104 (Ga3)", "r²SCAN": -1.48, "HSE06": -1.71, "DD-PBE0": -2.27, "HISS": -2.16, "HSE06, relaxed": -1.73}, {"member": "cell 3, site 144 (Ga3)", "r²SCAN": -1.59, "HSE06": -1.78, "DD-PBE0": -2.33, "HISS": -2.24, "HSE06, relaxed": -1.8}, {"member": "cell 4, site 104 (Ga3)", "r²SCAN": -1.72, "HSE06": -1.99, "DD-PBE0": -2.57, "HISS": -2.52, "HSE06, relaxed": -2.0}, {"member": "cell 4, site 93 (Ga4)", "r²SCAN": -1.14, "HSE06": -1.38, "DD-PBE0": -1.93, "HISS": -1.82, "HSE06, relaxed": -1.4}, {"member": "cell 5, site 112 (Ga3)", "r²SCAN": -1.47, "HSE06": -1.64, "DD-PBE0": -2.14, "HISS": -1.96, "HSE06, relaxed": -1.68}, {"member": "cell 5, site 136 (Ga3)", "r²SCAN": -1.5, "HSE06": -1.76, "DD-PBE0": -2.34, "HISS": -2.32, "HSE06, relaxed": -1.77}, {"member": "cell 6, site 112 (Ga3)", "r²SCAN": -1.34, "HSE06": -1.54, "DD-PBE0": -2.09, "HISS": -1.96, "HSE06, relaxed": -1.58}, {"member": "cell 6, site 126 (Ga3)", "r²SCAN": -1.52, "HSE06": -1.79, "DD-PBE0": -2.37, "HISS": -2.36, "HSE06, relaxed": -1.83}, {"member": "cell 7, site 166 (Ga3)", "r²SCAN": -0.99, "HSE06": -1.21, "DD-PBE0": -1.75, "HISS": -1.62, "HSE06, relaxed": -1.23}, {"member": "cell 7, site 179 (Ga3)", "note": "Its defect led to a lower form of the cell.", "r²SCAN": -1.21, "HSE06": -1.43, "DD-PBE0": -1.97, "HISS": -1.82, "HSE06, relaxed": -1.45}, {"member": "cell 8, site 156 (Ga3)", "note": "Its charges' forms lie 2.4 Å apart.", "r²SCAN": -1.79, "HSE06": -1.96, "DD-PBE0": -2.47, "HISS": -2.2, "HSE06, relaxed": -1.98}, {"member": "cell 8, site 83 (Ga3)", "r²SCAN": -1.1, "HSE06": -1.39, "DD-PBE0": -1.98, "HISS": -1.93, "HSE06, relaxed": -1.42}], "agreement": {"margin": 0.05, "all methods": {"on_each_member's_sign": {"agree": 16, "disagree": 0}, "on_each_pair's_order": {"agree": 92, "disagree": 7, "too_close_to_tell": 21}}, "HSE06 against r²SCAN": {"on_each_member's_sign": {"agree": 16, "disagree": 0}, "on_each_pair's_order": {"agree": 101, "disagree": 0, "too_close_to_tell": 19}, "mean_difference": -0.226, "mean_absolute_difference_as_percent_of_the_mean_size": 16.8, "mean_absolute_difference_in_changes_between_members_as_percent_of_their_mean_size": 13.4}, "DD-PBE0 against r²SCAN": {"on_each_member's_sign": {"agree": 16, "disagree": 0}, "on_each_pair's_order": {"agree": 98, "disagree": 1, "too_close_to_tell": 21}, "mean_difference": -0.782, "mean_absolute_difference_as_percent_of_the_mean_size": 58.2, "mean_absolute_difference_in_changes_between_members_as_percent_of_their_mean_size": 22.3}, "HISS against r²SCAN": {"on_each_member's_sign": {"agree": 16, "disagree": 0}, "on_each_pair's_order": {"agree": 92, "disagree": 7, "too_close_to_tell": 21}, "mean_difference": -0.677, "mean_absolute_difference_as_percent_of_the_mean_size": 50.4, "mean_absolute_difference_in_changes_between_members_as_percent_of_their_mean_size": 43.9}, "HSE06, relaxed against r²SCAN": {"on_each_member's_sign": {"agree": 16, "disagree": 0}, "on_each_pair's_order": {"agree": 101, "disagree": 0, "too_close_to_tell": 19}, "mean_difference": -0.251, "mean_absolute_difference_as_percent_of_the_mean_size": 18.7, "mean_absolute_difference_in_changes_between_members_as_percent_of_their_mean_size": 12.7}}}, {"quantity": "the level (+1/0) from the conduction edge, in eV", "methods_and_checks": ["Plane-wave PAW DFT in our DFT code, in periodic amorphous cells of about 72 metal atoms that a learned potential quenched and r²SCAN relaxed. r²SCAN found the structures, and the hybrids are single points there. DD-PBE0 has 1/ε∞ of exact exchange, and HISS is a double range-separated hybrid. Each site is an O that was chosen at random, apart from its cell's others. \"HSE06, relaxed\" is no single point, but has each structure converged again in HSE06. At each charge DFT relaxed starting structures about the site. Where a first round of those gave a form of the wanted sort, with an even number of electrons, a learned potential proposed more. The lowest form of that sort was taken, which needn't be the lowest in the cell. Where hops were searched, it then settled, step by step, into any lower minimum that it reaches with its charge kept, either over less than 0.2 eV or, if that minimum is no hop away, by a way no higher than its lowest hop. The film wasn't annealed about it. At −1 it's the ion N³⁻ at the chosen O's site, or within 2.5 Å of it. At 0 that N has one hole, and at +1 it's bonded to a neighbouring O, wherever the two then lie. A lone N with two holes, or one that is bonded to several O, wasn't searched. A single hole counts as trapped if two atoms have at least 0.45 of its spin in r²SCAN, by Hirshfeld's moments. r²SCAN tends to spread a hole, and to distort the film too little about it. It may find none where a hybrid would, and the hybrids' single points may bind one too weakly. That, or a missed form, would make the correlation energy U too low. A formation energy has the Fermi level at the same method's conduction edge, counts N from ½N₂ and O from ½O₂ at rest, and has Kumagai and Oba's correction for a charge's images. A level (q/q′) is the Fermi level at which those charges' lowest forms tie. Unless they say otherwise, levels are counted from the same method's conduction edge in the perfect cell, with its atoms at rest, so a positive one is in the band. The valence edge is that cell's highest filled level, and a level under it means that the holes would rather be in the band. Two charges' forms may lie at different places, and what is calculated from both then includes the energy of that move. A site that has no such form, as one that traps nothing, has no value. At 30 sites of ten such defects in three compositions, r²SCAN's search was repeated with up to twice the starts and other random shakes. Of their 55 forms, 51 kept their energy within 0.05 eV. The other four differed by 0.3 to 0.5 eV (20 to 35% of r²SCAN's mean gap), two each way, so a search can miss a lower form. In cells four times as large, relaxed again in r²SCAN at the lower cutoff and with no new search, 55 formation energies moved by 0.13 eV, and 39 levels by 0.12 (root mean squares; both about 9% of that gap). Those of charged added O, of two holes and of two trapped electrons moved by up to 0.5. At the same structures, 16 r²SCAN levels differed in VASP by 0.04 eV, and 47 formation energies by 0.08 (root mean squares; 3 and 6% of that gap). From each method's conduction edge, 27 two-electron levels of added O, and of N, F or Cl in an O's place, lay on average 0.60 eV higher in r²SCAN than in the RPA with G₀W₀'s edge, and 0.42 higher in HSE06 (20 and 14% of G₀W₀'s gap). DD-PBE0's and HISS's differed from the RPA's by 2 and 4% of it (root mean squares). No energy or level of this defect in an amorphous film was compared with a measurement, so those and their trends with composition are unchecked. In crystals, the enthalpies of making Zn₃N₂, GaN and InN from their metals' oxides and N₂, with O₂ given off, were compared with measured ones, at 298 K and with r²SCAN's harmonic modes. HSE06's were 8% too low (0.39 eV for each N; a root mean square), which misses our bar of 0.2 eV, DD-PBE0's 8%, r²SCAN's 6% and HISS's 3%. HSE06's changes between metals were off by 22% of the measured changes, within our bar of 50%. In crystalline ZnO, the (0/−1) level's depth under the conduction edge was compared with a measured optical threshold. HSE06's was 45% too shallow (0.95 eV), which misses our bar of 0.3 eV, r²SCAN's 72%, DD-PBE0's 30% and HISS's 27%, though a threshold can overstate a level's depth. There HSE06 puts most of the neutral form's hole on N, as is observed. The level's change between oxides is unchecked. HSE06's gap of amorphous InGaZnO₄ is 21% under measured ones, and DD-PBE0's and HISS's are 8 to 9% over."], "members": [{"member": "cell 1, site 108 (Ga3)", "r²SCAN": -1.26, "HSE06": -1.34, "DD-PBE0": -1.93, "HISS": -1.96, "HSE06, relaxed": -1.36}, {"member": "cell 1, site 80 (Ga3)", "note": "Its charges' forms lie 2.2 Å apart.", "r²SCAN": -1.31, "HSE06": -1.41, "DD-PBE0": -1.99, "HISS": -1.97, "HSE06, relaxed": -1.41}, {"member": "cell 2, site 148 (Ga3)", "r²SCAN": -0.44, "HSE06": -0.54, "DD-PBE0": -1.15, "HISS": -1.17, "HSE06, relaxed": -0.56}, {"member": "cell 2, site 154 (Ga3)", "note": "Its charges' forms lie 2.4 Å apart.", "r²SCAN": -1.38, "HSE06": -1.52, "DD-PBE0": -2.18, "HISS": -2.2, "HSE06, relaxed": -1.53}, {"member": "cell 3, site 104 (Ga3)", "r²SCAN": -1.54, "HSE06": -1.66, "DD-PBE0": -2.27, "HISS": -2.28, "HSE06, relaxed": -1.7}, {"member": "cell 3, site 144 (Ga3)", "r²SCAN": -1.95, "HSE06": -1.97, "DD-PBE0": -2.51, "HISS": -2.44, "HSE06, relaxed": -1.97}, {"member": "cell 4, site 104 (Ga3)", "r²SCAN": -2.25, "HSE06": -2.4, "DD-PBE0": -3.03, "HISS": -3.07, "HSE06, relaxed": -2.41}, {"member": "cell 4, site 93 (Ga4)", "r²SCAN": -1.04, "HSE06": -1.1, "DD-PBE0": -1.69, "HISS": -1.64, "HSE06, relaxed": -1.12}, {"member": "cell 5, site 112 (Ga3)", "r²SCAN": -1.47, "HSE06": -1.51, "DD-PBE0": -2.05, "HISS": -1.92, "HSE06, relaxed": -1.54}, {"member": "cell 5, site 136 (Ga3)", "r²SCAN": -1.97, "HSE06": -2.1, "DD-PBE0": -2.73, "HISS": -2.8, "HSE06, relaxed": -2.12}, {"member": "cell 6, site 112 (Ga3)", "r²SCAN": -1.65, "HSE06": -1.71, "DD-PBE0": -2.28, "HISS": -2.21, "HSE06, relaxed": -1.75}, {"member": "cell 6, site 126 (Ga3)", "r²SCAN": -2.08, "HSE06": -2.25, "DD-PBE0": -2.91, "HISS": -3.07, "HSE06, relaxed": -2.29}, {"member": "cell 7, site 166 (Ga3)", "r²SCAN": -0.87, "HSE06": -0.96, "DD-PBE0": -1.56, "HISS": -1.54, "HSE06, relaxed": -0.98}, {"member": "cell 7, site 179 (Ga3)", "note": "Its defect led to a lower form of the cell.", "r²SCAN": -1.22, "HSE06": -1.31, "DD-PBE0": -1.89, "HISS": -1.79, "HSE06, relaxed": -1.33}, {"member": "cell 8, site 156 (Ga3)", "note": "Its charges' forms lie 2.3 Å apart.", "r²SCAN": -2.18, "HSE06": -2.27, "DD-PBE0": -2.84, "HISS": -2.69, "HSE06, relaxed": -2.29}, {"member": "cell 8, site 83 (Ga3)", "note": "Its charges' forms lie 2.2 Å apart.", "r²SCAN": -1.44, "HSE06": -1.59, "DD-PBE0": -2.19, "HISS": -2.19, "HSE06, relaxed": -1.61}], "agreement": {"margin": 0.05, "all methods": {"on_each_member's_sign": {"agree": 16, "disagree": 0}, "on_each_pair's_order": {"agree": 106, "disagree": 4, "too_close_to_tell": 10}}, "HSE06 against r²SCAN": {"on_each_member's_sign": {"agree": 16, "disagree": 0}, "on_each_pair's_order": {"agree": 113, "disagree": 0, "too_close_to_tell": 7}, "mean_difference": -0.0994, "mean_absolute_difference_as_percent_of_the_mean_size": 6.6, "mean_absolute_difference_in_changes_between_members_as_percent_of_their_mean_size": 8.5}, "DD-PBE0 against r²SCAN": {"on_each_member's_sign": {"agree": 16, "disagree": 0}, "on_each_pair's_order": {"agree": 112, "disagree": 2, "too_close_to_tell": 6}, "mean_difference": -0.697, "mean_absolute_difference_as_percent_of_the_mean_size": 46.4, "mean_absolute_difference_in_changes_between_members_as_percent_of_their_mean_size": 15.3}, "HISS against r²SCAN": {"on_each_member's_sign": {"agree": 16, "disagree": 0}, "on_each_pair's_order": {"agree": 106, "disagree": 4, "too_close_to_tell": 10}, "mean_difference": -0.681, "mean_absolute_difference_as_percent_of_the_mean_size": 45.3, "mean_absolute_difference_in_changes_between_members_as_percent_of_their_mean_size": 29.5}, "HSE06, relaxed against r²SCAN": {"on_each_member's_sign": {"agree": 16, "disagree": 0}, "on_each_pair's_order": {"agree": 113, "disagree": 0, "too_close_to_tell": 7}, "mean_difference": -0.12, "mean_absolute_difference_as_percent_of_the_mean_size": 8.0, "mean_absolute_difference_in_changes_between_members_as_percent_of_their_mean_size": 8.9}}}, {"quantity": "the level (0/−1) from the conduction edge, in eV", "methods_and_checks": ["Plane-wave PAW DFT in our DFT code, in periodic amorphous cells of about 72 metal atoms that a learned potential quenched and r²SCAN relaxed. r²SCAN found the structures, and the hybrids are single points there. DD-PBE0 has 1/ε∞ of exact exchange, and HISS is a double range-separated hybrid. Each site is an O that was chosen at random, apart from its cell's others. \"HSE06, relaxed\" is no single point, but has each structure converged again in HSE06. At each charge DFT relaxed starting structures about the site. Where a first round of those gave a form of the wanted sort, with an even number of electrons, a learned potential proposed more. The lowest form of that sort was taken, which needn't be the lowest in the cell. Where hops were searched, it then settled, step by step, into any lower minimum that it reaches with its charge kept, either over less than 0.2 eV or, if that minimum is no hop away, by a way no higher than its lowest hop. The film wasn't annealed about it. At −1 it's the ion N³⁻ at the chosen O's site, or within 2.5 Å of it. At 0 that N has one hole, and at +1 it's bonded to a neighbouring O, wherever the two then lie. A lone N with two holes, or one that is bonded to several O, wasn't searched. A single hole counts as trapped if two atoms have at least 0.45 of its spin in r²SCAN, by Hirshfeld's moments. r²SCAN tends to spread a hole, and to distort the film too little about it. It may find none where a hybrid would, and the hybrids' single points may bind one too weakly. That, or a missed form, would make the correlation energy U too low. A formation energy has the Fermi level at the same method's conduction edge, counts N from ½N₂ and O from ½O₂ at rest, and has Kumagai and Oba's correction for a charge's images. A level (q/q′) is the Fermi level at which those charges' lowest forms tie. Unless they say otherwise, levels are counted from the same method's conduction edge in the perfect cell, with its atoms at rest, so a positive one is in the band. The valence edge is that cell's highest filled level, and a level under it means that the holes would rather be in the band. Two charges' forms may lie at different places, and what is calculated from both then includes the energy of that move. A site that has no such form, as one that traps nothing, has no value. At 30 sites of ten such defects in three compositions, r²SCAN's search was repeated with up to twice the starts and other random shakes. Of their 55 forms, 51 kept their energy within 0.05 eV. The other four differed by 0.3 to 0.5 eV (20 to 35% of r²SCAN's mean gap), two each way, so a search can miss a lower form. In cells four times as large, relaxed again in r²SCAN at the lower cutoff and with no new search, 55 formation energies moved by 0.13 eV, and 39 levels by 0.12 (root mean squares; both about 9% of that gap). Those of charged added O, of two holes and of two trapped electrons moved by up to 0.5. At the same structures, 16 r²SCAN levels differed in VASP by 0.04 eV, and 47 formation energies by 0.08 (root mean squares; 3 and 6% of that gap). From each method's conduction edge, 27 two-electron levels of added O, and of N, F or Cl in an O's place, lay on average 0.60 eV higher in r²SCAN than in the RPA with G₀W₀'s edge, and 0.42 higher in HSE06 (20 and 14% of G₀W₀'s gap). DD-PBE0's and HISS's differed from the RPA's by 2 and 4% of it (root mean squares). No energy or level of this defect in an amorphous film was compared with a measurement, so those and their trends with composition are unchecked. In crystals, the enthalpies of making Zn₃N₂, GaN and InN from their metals' oxides and N₂, with O₂ given off, were compared with measured ones, at 298 K and with r²SCAN's harmonic modes. HSE06's were 8% too low (0.39 eV for each N; a root mean square), which misses our bar of 0.2 eV, DD-PBE0's 8%, r²SCAN's 6% and HISS's 3%. HSE06's changes between metals were off by 22% of the measured changes, within our bar of 50%. In crystalline ZnO, the (0/−1) level's depth under the conduction edge was compared with a measured optical threshold. HSE06's was 45% too shallow (0.95 eV), which misses our bar of 0.3 eV, r²SCAN's 72%, DD-PBE0's 30% and HISS's 27%, though a threshold can overstate a level's depth. There HSE06 puts most of the neutral form's hole on N, as is observed. The level's change between oxides is unchecked. HSE06's gap of amorphous InGaZnO₄ is 21% under measured ones, and DD-PBE0's and HISS's are 8 to 9% over."], "members": [{"member": "cell 1, site 108 (Ga3)", "r²SCAN": -1.03, "HSE06": -1.38, "DD-PBE0": -1.9, "HISS": -1.73, "HSE06, relaxed": -1.41}, {"member": "cell 1, site 80 (Ga3)", "r²SCAN": -1.49, "HSE06": -1.84, "DD-PBE0": -2.35, "HISS": -2.15, "HSE06, relaxed": -1.86}, {"member": "cell 2, site 148 (Ga3)", "r²SCAN": -1.46, "HSE06": -1.83, "DD-PBE0": -2.34, "HISS": -2.16, "HSE06, relaxed": -1.85}, {"member": "cell 2, site 154 (Ga3)", "r²SCAN": -0.91, "HSE06": -1.22, "DD-PBE0": -1.71, "HISS": -1.49, "HSE06, relaxed": -1.25}, {"member": "cell 3, site 104 (Ga3)", "r²SCAN": -1.41, "HSE06": -1.76, "DD-PBE0": -2.26, "HISS": -2.04, "HSE06, relaxed": -1.76}, {"member": "cell 3, site 144 (Ga3)", "r²SCAN": -1.22, "HSE06": -1.6, "DD-PBE0": -2.14, "HISS": -2.05, "HSE06, relaxed": -1.62}, {"member": "cell 4, site 104 (Ga3)", "r²SCAN": -1.18, "HSE06": -1.57, "DD-PBE0": -2.1, "HISS": -1.96, "HSE06, relaxed": -1.59}, {"member": "cell 4, site 93 (Ga4)", "r²SCAN": -1.24, "HSE06": -1.65, "DD-PBE0": -2.17, "HISS": -2.0, "HSE06, relaxed": -1.67}, {"member": "cell 5, site 112 (Ga3)", "r²SCAN": -1.46, "HSE06": -1.78, "DD-PBE0": -2.24, "HISS": -2.0, "HSE06, relaxed": -1.82}, {"member": "cell 5, site 136 (Ga3)", "r²SCAN": -1.02, "HSE06": -1.41, "DD-PBE0": -1.94, "HISS": -1.84, "HSE06, relaxed": -1.43}, {"member": "cell 6, site 112 (Ga3)", "r²SCAN": -1.02, "HSE06": -1.38, "DD-PBE0": -1.89, "HISS": -1.7, "HSE06, relaxed": -1.41}, {"member": "cell 6, site 126 (Ga3)", "r²SCAN": -0.96, "HSE06": -1.33, "DD-PBE0": -1.84, "HISS": -1.65, "HSE06, relaxed": -1.38}, {"member": "cell 7, site 166 (Ga3)", "r²SCAN": -1.11, "HSE06": -1.46, "DD-PBE0": -1.94, "HISS": -1.7, "HSE06, relaxed": -1.48}, {"member": "cell 7, site 179 (Ga3)", "note": "Its defect led to a lower form of the cell.", "r²SCAN": -1.2, "HSE06": -1.55, "DD-PBE0": -2.05, "HISS": -1.86, "HSE06, relaxed": -1.58}, {"member": "cell 8, site 156 (Ga3)", "r²SCAN": -1.4, "HSE06": -1.66, "DD-PBE0": -2.09, "HISS": -1.72, "HSE06, relaxed": -1.68}, {"member": "cell 8, site 83 (Ga3)", "r²SCAN": -0.75, "HSE06": -1.2, "DD-PBE0": -1.76, "HISS": -1.68, "HSE06, relaxed": -1.23}], "agreement": {"margin": 0.05, "all methods": {"on_each_member's_sign": {"agree": 16, "disagree": 0}, "on_each_pair's_order": {"agree": 77, "disagree": 7, "too_close_to_tell": 36}}, "HSE06 against r²SCAN": {"on_each_member's_sign": {"agree": 16, "disagree": 0}, "on_each_pair's_order": {"agree": 100, "disagree": 0, "too_close_to_tell": 20}, "mean_difference": -0.36, "mean_absolute_difference_as_percent_of_the_mean_size": 30.5, "mean_absolute_difference_in_changes_between_members_as_percent_of_their_mean_size": 18.1}, "DD-PBE0 against r²SCAN": {"on_each_member's_sign": {"agree": 16, "disagree": 0}, "on_each_pair's_order": {"agree": 96, "disagree": 1, "too_close_to_tell": 23}, "mean_difference": -0.866, "mean_absolute_difference_as_percent_of_the_mean_size": 73.5, "mean_absolute_difference_in_changes_between_members_as_percent_of_their_mean_size": 30.6}, "HISS against r²SCAN": {"on_each_member's_sign": {"agree": 16, "disagree": 0}, "on_each_pair's_order": {"agree": 79, "disagree": 7, "too_close_to_tell": 34}, "mean_difference": -0.679, "mean_absolute_difference_as_percent_of_the_mean_size": 57.6, "mean_absolute_difference_in_changes_between_members_as_percent_of_their_mean_size": 59.1}, "HSE06, relaxed against r²SCAN": {"on_each_member's_sign": {"agree": 16, "disagree": 0}, "on_each_pair's_order": {"agree": 99, "disagree": 0, "too_close_to_tell": 21}, "mean_difference": -0.385, "mean_absolute_difference_as_percent_of_the_mean_size": 32.7, "mean_absolute_difference_in_changes_between_members_as_percent_of_their_mean_size": 18.7}}}, {"quantity": "the level (+1/−1) over the valence edge, in eV", "methods_and_checks": ["Plane-wave PAW DFT in our DFT code, in periodic amorphous cells of about 72 metal atoms that a learned potential quenched and r²SCAN relaxed. r²SCAN found the structures, and the hybrids are single points there. DD-PBE0 has 1/ε∞ of exact exchange, and HISS is a double range-separated hybrid. Each site is an O that was chosen at random, apart from its cell's others. \"HSE06, relaxed\" is no single point, but has each structure converged again in HSE06. At each charge DFT relaxed starting structures about the site. Where a first round of those gave a form of the wanted sort, with an even number of electrons, a learned potential proposed more. The lowest form of that sort was taken, which needn't be the lowest in the cell. Where hops were searched, it then settled, step by step, into any lower minimum that it reaches with its charge kept, either over less than 0.2 eV or, if that minimum is no hop away, by a way no higher than its lowest hop. The film wasn't annealed about it. At −1 it's the ion N³⁻ at the chosen O's site, or within 2.5 Å of it. At 0 that N has one hole, and at +1 it's bonded to a neighbouring O, wherever the two then lie. A lone N with two holes, or one that is bonded to several O, wasn't searched. A single hole counts as trapped if two atoms have at least 0.45 of its spin in r²SCAN, by Hirshfeld's moments. r²SCAN tends to spread a hole, and to distort the film too little about it. It may find none where a hybrid would, and the hybrids' single points may bind one too weakly. That, or a missed form, would make the correlation energy U too low. A formation energy has the Fermi level at the same method's conduction edge, counts N from ½N₂ and O from ½O₂ at rest, and has Kumagai and Oba's correction for a charge's images. A level (q/q′) is the Fermi level at which those charges' lowest forms tie. Unless they say otherwise, levels are counted from the same method's conduction edge in the perfect cell, with its atoms at rest, so a positive one is in the band. The valence edge is that cell's highest filled level, and a level under it means that the holes would rather be in the band. Two charges' forms may lie at different places, and what is calculated from both then includes the energy of that move. A site that has no such form, as one that traps nothing, has no value. At 30 sites of ten such defects in three compositions, r²SCAN's search was repeated with up to twice the starts and other random shakes. Of their 55 forms, 51 kept their energy within 0.05 eV. The other four differed by 0.3 to 0.5 eV (20 to 35% of r²SCAN's mean gap), two each way, so a search can miss a lower form. In cells four times as large, relaxed again in r²SCAN at the lower cutoff and with no new search, 55 formation energies moved by 0.13 eV, and 39 levels by 0.12 (root mean squares; both about 9% of that gap). Those of charged added O, of two holes and of two trapped electrons moved by up to 0.5. At the same structures, 16 r²SCAN levels differed in VASP by 0.04 eV, and 47 formation energies by 0.08 (root mean squares; 3 and 6% of that gap). From each method's conduction edge, 27 two-electron levels of added O, and of N, F or Cl in an O's place, lay on average 0.60 eV higher in r²SCAN than in the RPA with G₀W₀'s edge, and 0.42 higher in HSE06 (20 and 14% of G₀W₀'s gap). DD-PBE0's and HISS's differed from the RPA's by 2 and 4% of it (root mean squares). No energy or level of this defect in an amorphous film was compared with a measurement, so those and their trends with composition are unchecked. In crystals, the enthalpies of making Zn₃N₂, GaN and InN from their metals' oxides and N₂, with O₂ given off, were compared with measured ones, at 298 K and with r²SCAN's harmonic modes. HSE06's were 8% too low (0.39 eV for each N; a root mean square), which misses our bar of 0.2 eV, DD-PBE0's 8%, r²SCAN's 6% and HISS's 3%. HSE06's changes between metals were off by 22% of the measured changes, within our bar of 50%. In crystalline ZnO, the (0/−1) level's depth under the conduction edge was compared with a measured optical threshold. HSE06's was 45% too shallow (0.95 eV), which misses our bar of 0.3 eV, r²SCAN's 72%, DD-PBE0's 30% and HISS's 27%, though a threshold can overstate a level's depth. There HSE06 puts most of the neutral form's hole on N, as is observed. The level's change between oxides is unchecked. HSE06's gap of amorphous InGaZnO₄ is 21% under measured ones, and DD-PBE0's and HISS's are 8 to 9% over."], "members": [{"member": "cell 1, site 108 (Ga3)", "r²SCAN": 1.36, "HSE06": 2.3, "DD-PBE0": 3.05, "HISS": 2.88, "HSE06, relaxed": 2.31}, {"member": "cell 1, site 80 (Ga3)", "note": "Its charges' forms lie 2.1 Å apart.", "r²SCAN": 1.11, "HSE06": 2.04, "DD-PBE0": 2.79, "HISS": 2.66, "HSE06, relaxed": 2.06}, {"member": "cell 2, site 148 (Ga3)", "r²SCAN": 1.55, "HSE06": 2.49, "DD-PBE0": 3.23, "HISS": 3.07, "HSE06, relaxed": 2.5}, {"member": "cell 2, site 154 (Ga3)", "note": "Its charges' forms lie 2.6 Å apart.", "r²SCAN": 1.35, "HSE06": 2.3, "DD-PBE0": 3.03, "HISS": 2.88, "HSE06, relaxed": 2.31}, {"member": "cell 3, site 104 (Ga3)", "r²SCAN": 0.93, "HSE06": 1.86, "DD-PBE0": 2.61, "HISS": 2.48, "HSE06, relaxed": 1.88}, {"member": "cell 3, site 144 (Ga3)", "r²SCAN": 0.82, "HSE06": 1.79, "DD-PBE0": 2.55, "HISS": 2.4, "HSE06, relaxed": 1.81}, {"member": "cell 4, site 104 (Ga3)", "r²SCAN": 0.74, "HSE06": 1.64, "DD-PBE0": 2.36, "HISS": 2.16, "HSE06, relaxed": 1.64}, {"member": "cell 4, site 93 (Ga4)", "r²SCAN": 1.32, "HSE06": 2.25, "DD-PBE0": 2.99, "HISS": 2.86, "HSE06, relaxed": 2.25}, {"member": "cell 5, site 112 (Ga3)", "r²SCAN": 0.81, "HSE06": 1.79, "DD-PBE0": 2.59, "HISS": 2.52, "HSE06, relaxed": 1.83}, {"member": "cell 5, site 136 (Ga3)", "r²SCAN": 0.78, "HSE06": 1.68, "DD-PBE0": 2.4, "HISS": 2.16, "HSE06, relaxed": 1.73}, {"member": "cell 6, site 112 (Ga3)", "r²SCAN": 0.96, "HSE06": 1.89, "DD-PBE0": 2.65, "HISS": 2.52, "HSE06, relaxed": 1.87}, {"member": "cell 6, site 126 (Ga3)", "r²SCAN": 0.77, "HSE06": 1.65, "DD-PBE0": 2.36, "HISS": 2.12, "HSE06, relaxed": 1.62}, {"member": "cell 7, site 166 (Ga3)", "r²SCAN": 1.3, "HSE06": 2.23, "DD-PBE0": 2.99, "HISS": 2.87, "HSE06, relaxed": 2.23}, {"member": "cell 7, site 179 (Ga3)", "note": "Its defect led to a lower form of the cell.", "r²SCAN": 0.91, "HSE06": 1.84, "DD-PBE0": 2.6, "HISS": 2.5, "HSE06, relaxed": 1.84}, {"member": "cell 8, site 156 (Ga3)", "note": "Its charges' forms lie 2.4 Å apart.", "r²SCAN": 0.73, "HSE06": 1.71, "DD-PBE0": 2.51, "HISS": 2.51, "HSE06, relaxed": 1.72}, {"member": "cell 8, site 83 (Ga3)", "r²SCAN": 1.42, "HSE06": 2.28, "DD-PBE0": 2.99, "HISS": 2.78, "HSE06, relaxed": 2.29}], "agreement": {"margin": 0.05, "all methods": {"on_each_member's_sign": {"agree": 16, "disagree": 0}, "on_each_pair's_order": {"agree": 87, "disagree": 5, "too_close_to_tell": 28}}, "HSE06 against r²SCAN": {"on_each_member's_sign": {"agree": 16, "disagree": 0}, "on_each_pair's_order": {"agree": 95, "disagree": 0, "too_close_to_tell": 25}, "mean_difference": 0.93, "mean_absolute_difference_as_percent_of_the_mean_size": 88.3, "mean_absolute_difference_in_changes_between_members_as_percent_of_their_mean_size": 11.3}, "DD-PBE0 against r²SCAN": {"on_each_member's_sign": {"agree": 16, "disagree": 0}, "on_each_pair's_order": {"agree": 93, "disagree": 1, "too_close_to_tell": 26}, "mean_difference": 1.68, "mean_absolute_difference_as_percent_of_the_mean_size": 159.2, "mean_absolute_difference_in_changes_between_members_as_percent_of_their_mean_size": 19.5}, "HISS against r²SCAN": {"on_each_member's_sign": {"agree": 16, "disagree": 0}, "on_each_pair's_order": {"agree": 88, "disagree": 5, "too_close_to_tell": 27}, "mean_difference": 1.53, "mean_absolute_difference_as_percent_of_the_mean_size": 145.4, "mean_absolute_difference_in_changes_between_members_as_percent_of_their_mean_size": 39.0}, "HSE06, relaxed against r²SCAN": {"on_each_member's_sign": {"agree": 16, "disagree": 0}, "on_each_pair's_order": {"agree": 94, "disagree": 0, "too_close_to_tell": 26}, "mean_difference": 0.939, "mean_absolute_difference_as_percent_of_the_mean_size": 89.1, "mean_absolute_difference_in_changes_between_members_as_percent_of_their_mean_size": 14.9}}}, {"quantity": "the level (+1/0) over the valence edge, in eV", "methods_and_checks": ["Plane-wave PAW DFT in our DFT code, in periodic amorphous cells of about 72 metal atoms that a learned potential quenched and r²SCAN relaxed. r²SCAN found the structures, and the hybrids are single points there. DD-PBE0 has 1/ε∞ of exact exchange, and HISS is a double range-separated hybrid. Each site is an O that was chosen at random, apart from its cell's others. \"HSE06, relaxed\" is no single point, but has each structure converged again in HSE06. At each charge DFT relaxed starting structures about the site. Where a first round of those gave a form of the wanted sort, with an even number of electrons, a learned potential proposed more. The lowest form of that sort was taken, which needn't be the lowest in the cell. Where hops were searched, it then settled, step by step, into any lower minimum that it reaches with its charge kept, either over less than 0.2 eV or, if that minimum is no hop away, by a way no higher than its lowest hop. The film wasn't annealed about it. At −1 it's the ion N³⁻ at the chosen O's site, or within 2.5 Å of it. At 0 that N has one hole, and at +1 it's bonded to a neighbouring O, wherever the two then lie. A lone N with two holes, or one that is bonded to several O, wasn't searched. A single hole counts as trapped if two atoms have at least 0.45 of its spin in r²SCAN, by Hirshfeld's moments. r²SCAN tends to spread a hole, and to distort the film too little about it. It may find none where a hybrid would, and the hybrids' single points may bind one too weakly. That, or a missed form, would make the correlation energy U too low. A formation energy has the Fermi level at the same method's conduction edge, counts N from ½N₂ and O from ½O₂ at rest, and has Kumagai and Oba's correction for a charge's images. A level (q/q′) is the Fermi level at which those charges' lowest forms tie. Unless they say otherwise, levels are counted from the same method's conduction edge in the perfect cell, with its atoms at rest, so a positive one is in the band. The valence edge is that cell's highest filled level, and a level under it means that the holes would rather be in the band. Two charges' forms may lie at different places, and what is calculated from both then includes the energy of that move. A site that has no such form, as one that traps nothing, has no value. At 30 sites of ten such defects in three compositions, r²SCAN's search was repeated with up to twice the starts and other random shakes. Of their 55 forms, 51 kept their energy within 0.05 eV. The other four differed by 0.3 to 0.5 eV (20 to 35% of r²SCAN's mean gap), two each way, so a search can miss a lower form. In cells four times as large, relaxed again in r²SCAN at the lower cutoff and with no new search, 55 formation energies moved by 0.13 eV, and 39 levels by 0.12 (root mean squares; both about 9% of that gap). Those of charged added O, of two holes and of two trapped electrons moved by up to 0.5. At the same structures, 16 r²SCAN levels differed in VASP by 0.04 eV, and 47 formation energies by 0.08 (root mean squares; 3 and 6% of that gap). From each method's conduction edge, 27 two-electron levels of added O, and of N, F or Cl in an O's place, lay on average 0.60 eV higher in r²SCAN than in the RPA with G₀W₀'s edge, and 0.42 higher in HSE06 (20 and 14% of G₀W₀'s gap). DD-PBE0's and HISS's differed from the RPA's by 2 and 4% of it (root mean squares). No energy or level of this defect in an amorphous film was compared with a measurement, so those and their trends with composition are unchecked. In crystals, the enthalpies of making Zn₃N₂, GaN and InN from their metals' oxides and N₂, with O₂ given off, were compared with measured ones, at 298 K and with r²SCAN's harmonic modes. HSE06's were 8% too low (0.39 eV for each N; a root mean square), which misses our bar of 0.2 eV, DD-PBE0's 8%, r²SCAN's 6% and HISS's 3%. HSE06's changes between metals were off by 22% of the measured changes, within our bar of 50%. In crystalline ZnO, the (0/−1) level's depth under the conduction edge was compared with a measured optical threshold. HSE06's was 45% too shallow (0.95 eV), which misses our bar of 0.3 eV, r²SCAN's 72%, DD-PBE0's 30% and HISS's 27%, though a threshold can overstate a level's depth. There HSE06 puts most of the neutral form's hole on N, as is observed. The level's change between oxides is unchecked. HSE06's gap of amorphous InGaZnO₄ is 21% under measured ones, and DD-PBE0's and HISS's are 8 to 9% over."], "members": [{"member": "cell 1, site 108 (Ga3)", "r²SCAN": 1.24, "HSE06": 2.32, "DD-PBE0": 3.03, "HISS": 2.76, "HSE06, relaxed": 2.33}, {"member": "cell 1, site 80 (Ga3)", "note": "Its charges' forms lie 2.2 Å apart.", "r²SCAN": 1.2, "HSE06": 2.26, "DD-PBE0": 2.97, "HISS": 2.75, "HSE06, relaxed": 2.28}, {"member": "cell 2, site 148 (Ga3)", "r²SCAN": 2.06, "HSE06": 3.13, "DD-PBE0": 3.83, "HISS": 3.56, "HSE06, relaxed": 3.14}, {"member": "cell 2, site 154 (Ga3)", "note": "Its charges' forms lie 2.4 Å apart.", "r²SCAN": 1.12, "HSE06": 2.15, "DD-PBE0": 2.8, "HISS": 2.52, "HSE06, relaxed": 2.17}, {"member": "cell 3, site 104 (Ga3)", "r²SCAN": 0.87, "HSE06": 1.92, "DD-PBE0": 2.61, "HISS": 2.36, "HSE06, relaxed": 1.91}, {"member": "cell 3, site 144 (Ga3)", "r²SCAN": 0.46, "HSE06": 1.61, "DD-PBE0": 2.37, "HISS": 2.21, "HSE06, relaxed": 1.64}, {"member": "cell 4, site 104 (Ga3)", "r²SCAN": 0.2, "HSE06": 1.22, "DD-PBE0": 1.9, "HISS": 1.61, "HSE06, relaxed": 1.23}, {"member": "cell 4, site 93 (Ga4)", "r²SCAN": 1.42, "HSE06": 2.52, "DD-PBE0": 3.23, "HISS": 3.04, "HSE06, relaxed": 2.52}, {"member": "cell 5, site 112 (Ga3)", "r²SCAN": 0.81, "HSE06": 1.92, "DD-PBE0": 2.69, "HISS": 2.56, "HSE06, relaxed": 1.97}, {"member": "cell 5, site 136 (Ga3)", "r²SCAN": 0.31, "HSE06": 1.33, "DD-PBE0": 2.0, "HISS": 1.68, "HSE06, relaxed": 1.39}, {"member": "cell 6, site 112 (Ga3)", "r²SCAN": 0.65, "HSE06": 1.73, "DD-PBE0": 2.45, "HISS": 2.27, "HSE06, relaxed": 1.7}, {"member": "cell 6, site 126 (Ga3)", "r²SCAN": 0.21, "HSE06": 1.18, "DD-PBE0": 1.82, "HISS": 1.41, "HSE06, relaxed": 1.17}, {"member": "cell 7, site 166 (Ga3)", "r²SCAN": 1.42, "HSE06": 2.48, "DD-PBE0": 3.18, "HISS": 2.95, "HSE06, relaxed": 2.48}, {"member": "cell 7, site 179 (Ga3)", "note": "Its defect led to a lower form of the cell.", "r²SCAN": 0.9, "HSE06": 1.96, "DD-PBE0": 2.68, "HISS": 2.54, "HSE06, relaxed": 1.96}, {"member": "cell 8, site 156 (Ga3)", "note": "Its charges' forms lie 2.3 Å apart.", "r²SCAN": 0.34, "HSE06": 1.4, "DD-PBE0": 2.13, "HISS": 2.03, "HSE06, relaxed": 1.42}, {"member": "cell 8, site 83 (Ga3)", "note": "Its charges' forms lie 2.2 Å apart.", "r²SCAN": 1.08, "HSE06": 2.09, "DD-PBE0": 2.78, "HISS": 2.53, "HSE06, relaxed": 2.1}], "agreement": {"margin": 0.05, "all methods": {"on_each_member's_sign": {"agree": 16, "disagree": 0}, "on_each_pair's_order": {"agree": 108, "disagree": 1, "too_close_to_tell": 11}}, "HSE06 against r²SCAN": {"on_each_member's_sign": {"agree": 16, "disagree": 0}, "on_each_pair's_order": {"agree": 112, "disagree": 0, "too_close_to_tell": 8}, "mean_difference": 1.06, "mean_absolute_difference_as_percent_of_the_mean_size": 118.5, "mean_absolute_difference_in_changes_between_members_as_percent_of_their_mean_size": 8.1}, "DD-PBE0 against r²SCAN": {"on_each_member's_sign": {"agree": 16, "disagree": 0}, "on_each_pair's_order": {"agree": 112, "disagree": 1, "too_close_to_tell": 7}, "mean_difference": 1.76, "mean_absolute_difference_as_percent_of_the_mean_size": 197.2, "mean_absolute_difference_in_changes_between_members_as_percent_of_their_mean_size": 14.2}, "HISS against r²SCAN": {"on_each_member's_sign": {"agree": 16, "disagree": 0}, "on_each_pair's_order": {"agree": 108, "disagree": 1, "too_close_to_tell": 11}, "mean_difference": 1.53, "mean_absolute_difference_as_percent_of_the_mean_size": 171.4, "mean_absolute_difference_in_changes_between_members_as_percent_of_their_mean_size": 28.3}, "HSE06, relaxed against r²SCAN": {"on_each_member's_sign": {"agree": 16, "disagree": 0}, "on_each_pair's_order": {"agree": 112, "disagree": 1, "too_close_to_tell": 7}, "mean_difference": 1.07, "mean_absolute_difference_as_percent_of_the_mean_size": 119.8, "mean_absolute_difference_in_changes_between_members_as_percent_of_their_mean_size": 9.4}}}, {"quantity": "the level (0/−1) over the valence edge, in eV", "methods_and_checks": ["Plane-wave PAW DFT in our DFT code, in periodic amorphous cells of about 72 metal atoms that a learned potential quenched and r²SCAN relaxed. r²SCAN found the structures, and the hybrids are single points there. DD-PBE0 has 1/ε∞ of exact exchange, and HISS is a double range-separated hybrid. Each site is an O that was chosen at random, apart from its cell's others. \"HSE06, relaxed\" is no single point, but has each structure converged again in HSE06. At each charge DFT relaxed starting structures about the site. Where a first round of those gave a form of the wanted sort, with an even number of electrons, a learned potential proposed more. The lowest form of that sort was taken, which needn't be the lowest in the cell. Where hops were searched, it then settled, step by step, into any lower minimum that it reaches with its charge kept, either over less than 0.2 eV or, if that minimum is no hop away, by a way no higher than its lowest hop. The film wasn't annealed about it. At −1 it's the ion N³⁻ at the chosen O's site, or within 2.5 Å of it. At 0 that N has one hole, and at +1 it's bonded to a neighbouring O, wherever the two then lie. A lone N with two holes, or one that is bonded to several O, wasn't searched. A single hole counts as trapped if two atoms have at least 0.45 of its spin in r²SCAN, by Hirshfeld's moments. r²SCAN tends to spread a hole, and to distort the film too little about it. It may find none where a hybrid would, and the hybrids' single points may bind one too weakly. That, or a missed form, would make the correlation energy U too low. A formation energy has the Fermi level at the same method's conduction edge, counts N from ½N₂ and O from ½O₂ at rest, and has Kumagai and Oba's correction for a charge's images. A level (q/q′) is the Fermi level at which those charges' lowest forms tie. Unless they say otherwise, levels are counted from the same method's conduction edge in the perfect cell, with its atoms at rest, so a positive one is in the band. The valence edge is that cell's highest filled level, and a level under it means that the holes would rather be in the band. Two charges' forms may lie at different places, and what is calculated from both then includes the energy of that move. A site that has no such form, as one that traps nothing, has no value. At 30 sites of ten such defects in three compositions, r²SCAN's search was repeated with up to twice the starts and other random shakes. Of their 55 forms, 51 kept their energy within 0.05 eV. The other four differed by 0.3 to 0.5 eV (20 to 35% of r²SCAN's mean gap), two each way, so a search can miss a lower form. In cells four times as large, relaxed again in r²SCAN at the lower cutoff and with no new search, 55 formation energies moved by 0.13 eV, and 39 levels by 0.12 (root mean squares; both about 9% of that gap). Those of charged added O, of two holes and of two trapped electrons moved by up to 0.5. At the same structures, 16 r²SCAN levels differed in VASP by 0.04 eV, and 47 formation energies by 0.08 (root mean squares; 3 and 6% of that gap). From each method's conduction edge, 27 two-electron levels of added O, and of N, F or Cl in an O's place, lay on average 0.60 eV higher in r²SCAN than in the RPA with G₀W₀'s edge, and 0.42 higher in HSE06 (20 and 14% of G₀W₀'s gap). DD-PBE0's and HISS's differed from the RPA's by 2 and 4% of it (root mean squares). No energy or level of this defect in an amorphous film was compared with a measurement, so those and their trends with composition are unchecked. In crystals, the enthalpies of making Zn₃N₂, GaN and InN from their metals' oxides and N₂, with O₂ given off, were compared with measured ones, at 298 K and with r²SCAN's harmonic modes. HSE06's were 8% too low (0.39 eV for each N; a root mean square), which misses our bar of 0.2 eV, DD-PBE0's 8%, r²SCAN's 6% and HISS's 3%. HSE06's changes between metals were off by 22% of the measured changes, within our bar of 50%. In crystalline ZnO, the (0/−1) level's depth under the conduction edge was compared with a measured optical threshold. HSE06's was 45% too shallow (0.95 eV), which misses our bar of 0.3 eV, r²SCAN's 72%, DD-PBE0's 30% and HISS's 27%, though a threshold can overstate a level's depth. There HSE06 puts most of the neutral form's hole on N, as is observed. The level's change between oxides is unchecked. HSE06's gap of amorphous InGaZnO₄ is 21% under measured ones, and DD-PBE0's and HISS's are 8 to 9% over."], "members": [{"member": "cell 1, site 108 (Ga3)", "r²SCAN": 1.48, "HSE06": 2.28, "DD-PBE0": 3.06, "HISS": 2.99, "HSE06, relaxed": 2.29}, {"member": "cell 1, site 80 (Ga3)", "r²SCAN": 1.02, "HSE06": 1.82, "DD-PBE0": 2.61, "HISS": 2.57, "HSE06, relaxed": 1.83}, {"member": "cell 2, site 148 (Ga3)", "r²SCAN": 1.04, "HSE06": 1.85, "DD-PBE0": 2.64, "HISS": 2.57, "HSE06, relaxed": 1.85}, {"member": "cell 2, site 154 (Ga3)", "r²SCAN": 1.59, "HSE06": 2.45, "DD-PBE0": 3.27, "HISS": 3.23, "HSE06, relaxed": 2.46}, {"member": "cell 3, site 104 (Ga3)", "r²SCAN": 1.0, "HSE06": 1.81, "DD-PBE0": 2.62, "HISS": 2.6, "HSE06, relaxed": 1.85}, {"member": "cell 3, site 144 (Ga3)", "r²SCAN": 1.19, "HSE06": 1.98, "DD-PBE0": 2.74, "HISS": 2.59, "HSE06, relaxed": 1.99}, {"member": "cell 4, site 104 (Ga3)", "r²SCAN": 1.28, "HSE06": 2.05, "DD-PBE0": 2.82, "HISS": 2.72, "HSE06, relaxed": 2.05}, {"member": "cell 4, site 93 (Ga4)", "r²SCAN": 1.22, "HSE06": 1.98, "DD-PBE0": 2.75, "HISS": 2.68, "HSE06, relaxed": 1.97}, {"member": "cell 5, site 112 (Ga3)", "r²SCAN": 0.82, "HSE06": 1.66, "DD-PBE0": 2.49, "HISS": 2.48, "HSE06, relaxed": 1.69}, {"member": "cell 5, site 136 (Ga3)", "r²SCAN": 1.26, "HSE06": 2.02, "DD-PBE0": 2.79, "HISS": 2.64, "HSE06, relaxed": 2.07}, {"member": "cell 6, site 112 (Ga3)", "r²SCAN": 1.27, "HSE06": 2.06, "DD-PBE0": 2.84, "HISS": 2.78, "HSE06, relaxed": 2.04}, {"member": "cell 6, site 126 (Ga3)", "r²SCAN": 1.34, "HSE06": 2.11, "DD-PBE0": 2.89, "HISS": 2.83, "HSE06, relaxed": 2.08}, {"member": "cell 7, site 166 (Ga3)", "r²SCAN": 1.18, "HSE06": 1.98, "DD-PBE0": 2.8, "HISS": 2.79, "HSE06, relaxed": 1.97}, {"member": "cell 7, site 179 (Ga3)", "note": "Its defect led to a lower form of the cell.", "r²SCAN": 0.92, "HSE06": 1.72, "DD-PBE0": 2.52, "HISS": 2.47, "HSE06, relaxed": 1.71}, {"member": "cell 8, site 156 (Ga3)", "r²SCAN": 1.12, "HSE06": 2.02, "DD-PBE0": 2.88, "HISS": 2.99, "HSE06, relaxed": 2.02}, {"member": "cell 8, site 83 (Ga3)", "r²SCAN": 1.77, "HSE06": 2.47, "DD-PBE0": 3.21, "HISS": 3.04, "HSE06, relaxed": 2.48}], "agreement": {"margin": 0.05, "all methods": {"on_each_member's_sign": {"agree": 16, "disagree": 0}, "on_each_pair's_order": {"agree": 83, "disagree": 10, "too_close_to_tell": 27}}, "HSE06 against r²SCAN": {"on_each_member's_sign": {"agree": 16, "disagree": 0}, "on_each_pair's_order": {"agree": 99, "disagree": 0, "too_close_to_tell": 21}, "mean_difference": 0.797, "mean_absolute_difference_as_percent_of_the_mean_size": 65.4, "mean_absolute_difference_in_changes_between_members_as_percent_of_their_mean_size": 17.4}, "DD-PBE0 against r²SCAN": {"on_each_member's_sign": {"agree": 16, "disagree": 0}, "on_each_pair's_order": {"agree": 95, "disagree": 6, "too_close_to_tell": 19}, "mean_difference": 1.59, "mean_absolute_difference_as_percent_of_the_mean_size": 130.4, "mean_absolute_difference_in_changes_between_members_as_percent_of_their_mean_size": 29.1}, "HISS against r²SCAN": {"on_each_member's_sign": {"agree": 16, "disagree": 0}, "on_each_pair's_order": {"agree": 86, "disagree": 10, "too_close_to_tell": 24}, "mean_difference": 1.53, "mean_absolute_difference_as_percent_of_the_mean_size": 125.5, "mean_absolute_difference_in_changes_between_members_as_percent_of_their_mean_size": 53.9}, "HSE06, relaxed against r²SCAN": {"on_each_member's_sign": {"agree": 16, "disagree": 0}, "on_each_pair's_order": {"agree": 97, "disagree": 0, "too_close_to_tell": 23}, "mean_difference": 0.803, "mean_absolute_difference_as_percent_of_the_mean_size": 65.9, "mean_absolute_difference_in_changes_between_members_as_percent_of_their_mean_size": 20.8}}}, {"quantity": "the correlation energy U, which is the second electron's level less the first's, in eV", "methods_and_checks": ["Plane-wave PAW DFT in our DFT code, in periodic amorphous cells of about 72 metal atoms that a learned potential quenched and r²SCAN relaxed. r²SCAN found the structures, and the hybrids are single points there. DD-PBE0 has 1/ε∞ of exact exchange, and HISS is a double range-separated hybrid. Each site is an O that was chosen at random, apart from its cell's others. \"HSE06, relaxed\" is no single point, but has each structure converged again in HSE06. At each charge DFT relaxed starting structures about the site. Where a first round of those gave a form of the wanted sort, with an even number of electrons, a learned potential proposed more. The lowest form of that sort was taken, which needn't be the lowest in the cell. Where hops were searched, it then settled, step by step, into any lower minimum that it reaches with its charge kept, either over less than 0.2 eV or, if that minimum is no hop away, by a way no higher than its lowest hop. The film wasn't annealed about it. At −1 it's the ion N³⁻ at the chosen O's site, or within 2.5 Å of it. At 0 that N has one hole, and at +1 it's bonded to a neighbouring O, wherever the two then lie. A lone N with two holes, or one that is bonded to several O, wasn't searched. A single hole counts as trapped if two atoms have at least 0.45 of its spin in r²SCAN, by Hirshfeld's moments. r²SCAN tends to spread a hole, and to distort the film too little about it. It may find none where a hybrid would, and the hybrids' single points may bind one too weakly. That, or a missed form, would make the correlation energy U too low. A formation energy has the Fermi level at the same method's conduction edge, counts N from ½N₂ and O from ½O₂ at rest, and has Kumagai and Oba's correction for a charge's images. A level (q/q′) is the Fermi level at which those charges' lowest forms tie. Unless they say otherwise, levels are counted from the same method's conduction edge in the perfect cell, with its atoms at rest, so a positive one is in the band. The valence edge is that cell's highest filled level, and a level under it means that the holes would rather be in the band. Two charges' forms may lie at different places, and what is calculated from both then includes the energy of that move. A site that has no such form, as one that traps nothing, has no value. At 30 sites of ten such defects in three compositions, r²SCAN's search was repeated with up to twice the starts and other random shakes. Of their 55 forms, 51 kept their energy within 0.05 eV. The other four differed by 0.3 to 0.5 eV (20 to 35% of r²SCAN's mean gap), two each way, so a search can miss a lower form. In cells four times as large, relaxed again in r²SCAN at the lower cutoff and with no new search, 55 formation energies moved by 0.13 eV, and 39 levels by 0.12 (root mean squares; both about 9% of that gap). Those of charged added O, of two holes and of two trapped electrons moved by up to 0.5. At the same structures, 16 r²SCAN levels differed in VASP by 0.04 eV, and 47 formation energies by 0.08 (root mean squares; 3 and 6% of that gap). From each method's conduction edge, 27 two-electron levels of added O, and of N, F or Cl in an O's place, lay on average 0.60 eV higher in r²SCAN than in the RPA with G₀W₀'s edge, and 0.42 higher in HSE06 (20 and 14% of G₀W₀'s gap). DD-PBE0's and HISS's differed from the RPA's by 2 and 4% of it (root mean squares). No energy or level of this defect in an amorphous film was compared with a measurement, so those and their trends with composition are unchecked. In crystals, the enthalpies of making Zn₃N₂, GaN and InN from their metals' oxides and N₂, with O₂ given off, were compared with measured ones, at 298 K and with r²SCAN's harmonic modes. HSE06's were 8% too low (0.39 eV for each N; a root mean square), which misses our bar of 0.2 eV, DD-PBE0's 8%, r²SCAN's 6% and HISS's 3%. HSE06's changes between metals were off by 22% of the measured changes, within our bar of 50%. In crystalline ZnO, the (0/−1) level's depth under the conduction edge was compared with a measured optical threshold. HSE06's was 45% too shallow (0.95 eV), which misses our bar of 0.3 eV, r²SCAN's 72%, DD-PBE0's 30% and HISS's 27%, though a threshold can overstate a level's depth. There HSE06 puts most of the neutral form's hole on N, as is observed. The level's change between oxides is unchecked. HSE06's gap of amorphous InGaZnO₄ is 21% under measured ones, and DD-PBE0's and HISS's are 8 to 9% over."], "members": [{"member": "cell 1, site 108 (Ga3)", "r²SCAN": 0.24, "HSE06": -0.04, "DD-PBE0": 0.03, "HISS": 0.23, "HSE06, relaxed": -0.04}, {"member": "cell 1, site 80 (Ga3)", "note": "Its charges' forms lie up to 2.2 Å apart.", "r²SCAN": -0.18, "HSE06": -0.44, "DD-PBE0": -0.36, "HISS": -0.18, "HSE06, relaxed": -0.45}, {"member": "cell 2, site 148 (Ga3)", "r²SCAN": -1.02, "HSE06": -1.29, "DD-PBE0": -1.19, "HISS": -0.99, "HSE06, relaxed": -1.29}, {"member": "cell 2, site 154 (Ga3)", "note": "Its charges' forms lie up to 2.6 Å apart.", "r²SCAN": 0.47, "HSE06": 0.3, "DD-PBE0": 0.47, "HISS": 0.71, "HSE06, relaxed": 0.29}, {"member": "cell 3, site 104 (Ga3)", "r²SCAN": 0.13, "HSE06": -0.1, "DD-PBE0": 0.01, "HISS": 0.24, "HSE06, relaxed": -0.06}, {"member": "cell 3, site 144 (Ga3)", "r²SCAN": 0.73, "HSE06": 0.37, "DD-PBE0": 0.37, "HISS": 0.39, "HSE06, relaxed": 0.35}, {"member": "cell 4, site 104 (Ga3)", "r²SCAN": 1.07, "HSE06": 0.83, "DD-PBE0": 0.93, "HISS": 1.11, "HSE06, relaxed": 0.81}, {"member": "cell 4, site 93 (Ga4)", "r²SCAN": -0.2, "HSE06": -0.55, "DD-PBE0": -0.48, "HISS": -0.36, "HSE06, relaxed": -0.54}, {"member": "cell 5, site 112 (Ga3)", "r²SCAN": 0.0, "HSE06": -0.27, "DD-PBE0": -0.19, "HISS": -0.08, "HSE06, relaxed": -0.28}, {"member": "cell 5, site 136 (Ga3)", "r²SCAN": 0.95, "HSE06": 0.69, "DD-PBE0": 0.78, "HISS": 0.96, "HSE06, relaxed": 0.69}, {"member": "cell 6, site 112 (Ga3)", "r²SCAN": 0.63, "HSE06": 0.33, "DD-PBE0": 0.4, "HISS": 0.51, "HSE06, relaxed": 0.33}, {"member": "cell 6, site 126 (Ga3)", "r²SCAN": 1.13, "HSE06": 0.92, "DD-PBE0": 1.08, "HISS": 1.42, "HSE06, relaxed": 0.91}, {"member": "cell 7, site 166 (Ga3)", "r²SCAN": -0.24, "HSE06": -0.5, "DD-PBE0": -0.38, "HISS": -0.16, "HSE06, relaxed": -0.51}, {"member": "cell 7, site 179 (Ga3)", "note": "Its defect led to a lower form of the cell.", "r²SCAN": 0.02, "HSE06": -0.24, "DD-PBE0": -0.16, "HISS": -0.07, "HSE06, relaxed": -0.24}, {"member": "cell 8, site 156 (Ga3)", "note": "Its charges' forms lie up to 2.4 Å apart.", "r²SCAN": 0.77, "HSE06": 0.62, "DD-PBE0": 0.75, "HISS": 0.96, "HSE06, relaxed": 0.6}, {"member": "cell 8, site 83 (Ga3)", "note": "Its charges' forms lie up to 2.2 Å apart.", "r²SCAN": 0.69, "HSE06": 0.38, "DD-PBE0": 0.43, "HISS": 0.51, "HSE06, relaxed": 0.38}], "agreement": {"margin": 0.05, "all methods": {"on_each_member's_sign": {"agree": 12, "disagree": 1, "too_close_to_tell": 3}, "on_each_pair's_order": {"agree": 107, "disagree": 4, "too_close_to_tell": 9}}, "HSE06 against r²SCAN": {"on_each_member's_sign": {"agree": 12, "disagree": 1, "too_close_to_tell": 3}, "on_each_pair's_order": {"agree": 112, "disagree": 0, "too_close_to_tell": 8}, "mean_difference": -0.261, "mean_absolute_difference_as_percent_of_the_mean_size": 49.4, "mean_absolute_difference_in_changes_between_members_as_percent_of_their_mean_size": 9.4}, "DD-PBE0 against r²SCAN": {"on_each_member's_sign": {"agree": 12, "disagree": 0, "too_close_to_tell": 4}, "on_each_pair's_order": {"agree": 107, "disagree": 2, "too_close_to_tell": 11}, "mean_difference": -0.169, "mean_absolute_difference_as_percent_of_the_mean_size": 31.9, "mean_absolute_difference_in_changes_between_members_as_percent_of_their_mean_size": 15.9}, "HISS against r²SCAN": {"on_each_member's_sign": {"agree": 14, "disagree": 0, "too_close_to_tell": 2}, "on_each_pair's_order": {"agree": 107, "disagree": 4, "too_close_to_tell": 9}, "mean_difference": 0.000625, "mean_absolute_difference_as_percent_of_the_mean_size": 23.3, "mean_absolute_difference_in_changes_between_members_as_percent_of_their_mean_size": 28.2}, "HSE06, relaxed against r²SCAN": {"on_each_member's_sign": {"agree": 12, "disagree": 1, "too_close_to_tell": 3}, "on_each_pair's_order": {"agree": 111, "disagree": 0, "too_close_to_tell": 9}, "mean_difference": -0.265, "mean_absolute_difference_as_percent_of_the_mean_size": 50.1, "mean_absolute_difference_in_changes_between_members_as_percent_of_their_mean_size": 9.3}}}, {"quantity": "the formation energy at charge +1, in eV", "methods_and_checks": ["Plane-wave PAW DFT in our DFT code, in periodic amorphous cells of about 72 metal atoms that a learned potential quenched and r²SCAN relaxed. r²SCAN found the structures, and the hybrids are single points there. DD-PBE0 has 1/ε∞ of exact exchange, and HISS is a double range-separated hybrid. Each site is an O that was chosen at random, apart from its cell's others. \"HSE06, relaxed\" is no single point, but has each structure converged again in HSE06. At each charge DFT relaxed starting structures about the site. Where a first round of those gave a form of the wanted sort, with an even number of electrons, a learned potential proposed more. The lowest form of that sort was taken, which needn't be the lowest in the cell. Where hops were searched, it then settled, step by step, into any lower minimum that it reaches with its charge kept, either over less than 0.2 eV or, if that minimum is no hop away, by a way no higher than its lowest hop. The film wasn't annealed about it. At −1 it's the ion N³⁻ at the chosen O's site, or within 2.5 Å of it. At 0 that N has one hole, and at +1 it's bonded to a neighbouring O, wherever the two then lie. A lone N with two holes, or one that is bonded to several O, wasn't searched. A single hole counts as trapped if two atoms have at least 0.45 of its spin in r²SCAN, by Hirshfeld's moments. r²SCAN tends to spread a hole, and to distort the film too little about it. It may find none where a hybrid would, and the hybrids' single points may bind one too weakly. That, or a missed form, would make the correlation energy U too low. A formation energy has the Fermi level at the same method's conduction edge, counts N from ½N₂ and O from ½O₂ at rest, and has Kumagai and Oba's correction for a charge's images. A level (q/q′) is the Fermi level at which those charges' lowest forms tie. Unless they say otherwise, levels are counted from the same method's conduction edge in the perfect cell, with its atoms at rest, so a positive one is in the band. The valence edge is that cell's highest filled level, and a level under it means that the holes would rather be in the band. Two charges' forms may lie at different places, and what is calculated from both then includes the energy of that move. A site that has no such form, as one that traps nothing, has no value. At 30 sites of ten such defects in three compositions, r²SCAN's search was repeated with up to twice the starts and other random shakes. Of their 55 forms, 51 kept their energy within 0.05 eV. The other four differed by 0.3 to 0.5 eV (20 to 35% of r²SCAN's mean gap), two each way, so a search can miss a lower form. In cells four times as large, relaxed again in r²SCAN at the lower cutoff and with no new search, 55 formation energies moved by 0.13 eV, and 39 levels by 0.12 (root mean squares; both about 9% of that gap). Those of charged added O, of two holes and of two trapped electrons moved by up to 0.5. At the same structures, 16 r²SCAN levels differed in VASP by 0.04 eV, and 47 formation energies by 0.08 (root mean squares; 3 and 6% of that gap). From each method's conduction edge, 27 two-electron levels of added O, and of N, F or Cl in an O's place, lay on average 0.60 eV higher in r²SCAN than in the RPA with G₀W₀'s edge, and 0.42 higher in HSE06 (20 and 14% of G₀W₀'s gap). DD-PBE0's and HISS's differed from the RPA's by 2 and 4% of it (root mean squares). No energy or level of this defect in an amorphous film was compared with a measurement, so those and their trends with composition are unchecked. In crystals, the enthalpies of making Zn₃N₂, GaN and InN from their metals' oxides and N₂, with O₂ given off, were compared with measured ones, at 298 K and with r²SCAN's harmonic modes. HSE06's were 8% too low (0.39 eV for each N; a root mean square), which misses our bar of 0.2 eV, DD-PBE0's 8%, r²SCAN's 6% and HISS's 3%. HSE06's changes between metals were off by 22% of the measured changes, within our bar of 50%. In crystalline ZnO, the (0/−1) level's depth under the conduction edge was compared with a measured optical threshold. HSE06's was 45% too shallow (0.95 eV), which misses our bar of 0.3 eV, r²SCAN's 72%, DD-PBE0's 30% and HISS's 27%, though a threshold can overstate a level's depth. There HSE06 puts most of the neutral form's hole on N, as is observed. The level's change between oxides is unchecked. HSE06's gap of amorphous InGaZnO₄ is 21% under measured ones, and DD-PBE0's and HISS's are 8 to 9% over."], "members": [{"member": "cell 1, site 108 (Ga3)", "r²SCAN": 5.9, "HSE06": 6.05, "DD-PBE0": 6.65, "HISS": 6.75, "HSE06, relaxed": 6.07}, {"member": "cell 1, site 80 (Ga3)", "r²SCAN": 5.96, "HSE06": 6.13, "DD-PBE0": 6.72, "HISS": 6.75, "HSE06, relaxed": 6.14}, {"member": "cell 2, site 148 (Ga3)", "r²SCAN": 5.32, "HSE06": 5.51, "DD-PBE0": 6.14, "HISS": 6.24, "HSE06, relaxed": 5.53}, {"member": "cell 2, site 154 (Ga3)", "r²SCAN": 6.35, "HSE06": 6.56, "DD-PBE0": 7.22, "HISS": 7.31, "HSE06, relaxed": 6.57}, {"member": "cell 3, site 104 (Ga3)", "r²SCAN": 6.37, "HSE06": 6.56, "DD-PBE0": 7.18, "HISS": 7.23, "HSE06, relaxed": 6.57}, {"member": "cell 3, site 144 (Ga3)", "r²SCAN": 6.41, "HSE06": 6.5, "DD-PBE0": 7.04, "HISS": 7.0, "HSE06, relaxed": 6.5}, {"member": "cell 4, site 104 (Ga3)", "r²SCAN": 6.41, "HSE06": 6.66, "DD-PBE0": 7.29, "HISS": 7.39, "HSE06, relaxed": 6.66}, {"member": "cell 4, site 93 (Ga4)", "r²SCAN": 5.64, "HSE06": 5.82, "DD-PBE0": 6.44, "HISS": 6.49, "HSE06, relaxed": 5.83}, {"member": "cell 5, site 112 (Ga3)", "r²SCAN": 6.03, "HSE06": 6.15, "DD-PBE0": 6.69, "HISS": 6.62, "HSE06, relaxed": 6.18}, {"member": "cell 5, site 136 (Ga3)", "r²SCAN": 6.36, "HSE06": 6.56, "DD-PBE0": 7.17, "HISS": 7.27, "HSE06, relaxed": 6.57}, {"member": "cell 6, site 112 (Ga3)", "r²SCAN": 6.13, "HSE06": 6.28, "DD-PBE0": 6.87, "HISS": 6.87, "HSE06, relaxed": 6.34}, {"member": "cell 6, site 126 (Ga3)", "r²SCAN": 6.74, "HSE06": 6.93, "DD-PBE0": 7.55, "HISS": 7.61, "HSE06, relaxed": 6.99}, {"member": "cell 7, site 166 (Ga3)", "r²SCAN": 5.5, "HSE06": 5.68, "DD-PBE0": 6.28, "HISS": 6.31, "HSE06, relaxed": 5.69}, {"member": "cell 7, site 179 (Ga3)", "note": "Its defect led to a lower form of the cell.", "r²SCAN": 6.06, "HSE06": 6.23, "DD-PBE0": 6.82, "HISS": 6.76, "HSE06, relaxed": 6.25}, {"member": "cell 8, site 156 (Ga3)", "r²SCAN": 6.69, "HSE06": 6.85, "DD-PBE0": 7.43, "HISS": 7.35, "HSE06, relaxed": 6.86}, {"member": "cell 8, site 83 (Ga3)", "r²SCAN": 6.19, "HSE06": 6.49, "DD-PBE0": 7.16, "HISS": 7.35, "HSE06, relaxed": 6.51}], "agreement": {"margin": 0.05, "all methods": {"on_each_member's_sign": {"agree": 16, "disagree": 0}, "on_each_pair's_order": {"agree": 95, "disagree": 6, "too_close_to_tell": 19}}, "HSE06 against r²SCAN": {"on_each_member's_sign": {"agree": 16, "disagree": 0}, "on_each_pair's_order": {"agree": 106, "disagree": 1, "too_close_to_tell": 13}, "mean_difference": 0.181, "mean_absolute_difference_as_percent_of_the_mean_size": 3.0, "mean_absolute_difference_in_changes_between_members_as_percent_of_their_mean_size": 11.4}, "DD-PBE0 against r²SCAN": {"on_each_member's_sign": {"agree": 16, "disagree": 0}, "on_each_pair's_order": {"agree": 103, "disagree": 2, "too_close_to_tell": 15}, "mean_difference": 0.787, "mean_absolute_difference_as_percent_of_the_mean_size": 12.8, "mean_absolute_difference_in_changes_between_members_as_percent_of_their_mean_size": 19.8}, "HISS against r²SCAN": {"on_each_member's_sign": {"agree": 16, "disagree": 0}, "on_each_pair's_order": {"agree": 96, "disagree": 6, "too_close_to_tell": 18}, "mean_difference": 0.827, "mean_absolute_difference_as_percent_of_the_mean_size": 13.5, "mean_absolute_difference_in_changes_between_members_as_percent_of_their_mean_size": 37.3}, "HSE06, relaxed against r²SCAN": {"on_each_member's_sign": {"agree": 16, "disagree": 0}, "on_each_pair's_order": {"agree": 107, "disagree": 1, "too_close_to_tell": 12}, "mean_difference": 0.2, "mean_absolute_difference_as_percent_of_the_mean_size": 3.3, "mean_absolute_difference_in_changes_between_members_as_percent_of_their_mean_size": 11.7}}}, {"quantity": "the formation energy at charge 0, in eV", "methods_and_checks": ["Plane-wave PAW DFT in our DFT code, in periodic amorphous cells of about 72 metal atoms that a learned potential quenched and r²SCAN relaxed. r²SCAN found the structures, and the hybrids are single points there. DD-PBE0 has 1/ε∞ of exact exchange, and HISS is a double range-separated hybrid. Each site is an O that was chosen at random, apart from its cell's others. \"HSE06, relaxed\" is no single point, but has each structure converged again in HSE06. At each charge DFT relaxed starting structures about the site. Where a first round of those gave a form of the wanted sort, with an even number of electrons, a learned potential proposed more. The lowest form of that sort was taken, which needn't be the lowest in the cell. Where hops were searched, it then settled, step by step, into any lower minimum that it reaches with its charge kept, either over less than 0.2 eV or, if that minimum is no hop away, by a way no higher than its lowest hop. The film wasn't annealed about it. At −1 it's the ion N³⁻ at the chosen O's site, or within 2.5 Å of it. At 0 that N has one hole, and at +1 it's bonded to a neighbouring O, wherever the two then lie. A lone N with two holes, or one that is bonded to several O, wasn't searched. A single hole counts as trapped if two atoms have at least 0.45 of its spin in r²SCAN, by Hirshfeld's moments. r²SCAN tends to spread a hole, and to distort the film too little about it. It may find none where a hybrid would, and the hybrids' single points may bind one too weakly. That, or a missed form, would make the correlation energy U too low. A formation energy has the Fermi level at the same method's conduction edge, counts N from ½N₂ and O from ½O₂ at rest, and has Kumagai and Oba's correction for a charge's images. A level (q/q′) is the Fermi level at which those charges' lowest forms tie. Unless they say otherwise, levels are counted from the same method's conduction edge in the perfect cell, with its atoms at rest, so a positive one is in the band. The valence edge is that cell's highest filled level, and a level under it means that the holes would rather be in the band. Two charges' forms may lie at different places, and what is calculated from both then includes the energy of that move. A site that has no such form, as one that traps nothing, has no value. At 30 sites of ten such defects in three compositions, r²SCAN's search was repeated with up to twice the starts and other random shakes. Of their 55 forms, 51 kept their energy within 0.05 eV. The other four differed by 0.3 to 0.5 eV (20 to 35% of r²SCAN's mean gap), two each way, so a search can miss a lower form. In cells four times as large, relaxed again in r²SCAN at the lower cutoff and with no new search, 55 formation energies moved by 0.13 eV, and 39 levels by 0.12 (root mean squares; both about 9% of that gap). Those of charged added O, of two holes and of two trapped electrons moved by up to 0.5. At the same structures, 16 r²SCAN levels differed in VASP by 0.04 eV, and 47 formation energies by 0.08 (root mean squares; 3 and 6% of that gap). From each method's conduction edge, 27 two-electron levels of added O, and of N, F or Cl in an O's place, lay on average 0.60 eV higher in r²SCAN than in the RPA with G₀W₀'s edge, and 0.42 higher in HSE06 (20 and 14% of G₀W₀'s gap). DD-PBE0's and HISS's differed from the RPA's by 2 and 4% of it (root mean squares). No energy or level of this defect in an amorphous film was compared with a measurement, so those and their trends with composition are unchecked. In crystals, the enthalpies of making Zn₃N₂, GaN and InN from their metals' oxides and N₂, with O₂ given off, were compared with measured ones, at 298 K and with r²SCAN's harmonic modes. HSE06's were 8% too low (0.39 eV for each N; a root mean square), which misses our bar of 0.2 eV, DD-PBE0's 8%, r²SCAN's 6% and HISS's 3%. HSE06's changes between metals were off by 22% of the measured changes, within our bar of 50%. In crystalline ZnO, the (0/−1) level's depth under the conduction edge was compared with a measured optical threshold. HSE06's was 45% too shallow (0.95 eV), which misses our bar of 0.3 eV, r²SCAN's 72%, DD-PBE0's 30% and HISS's 27%, though a threshold can overstate a level's depth. There HSE06 puts most of the neutral form's hole on N, as is observed. The level's change between oxides is unchecked. HSE06's gap of amorphous InGaZnO₄ is 21% under measured ones, and DD-PBE0's and HISS's are 8 to 9% over."], "members": [{"member": "cell 1, site 108 (Ga3)", "r²SCAN": 4.64, "HSE06": 4.71, "DD-PBE0": 4.72, "HISS": 4.79, "HSE06, relaxed": 4.7}, {"member": "cell 1, site 80 (Ga3)", "r²SCAN": 4.65, "HSE06": 4.73, "DD-PBE0": 4.73, "HISS": 4.78, "HSE06, relaxed": 4.72}, {"member": "cell 2, site 148 (Ga3)", "r²SCAN": 4.89, "HSE06": 4.97, "DD-PBE0": 4.99, "HISS": 5.08, "HSE06, relaxed": 4.97}, {"member": "cell 2, site 154 (Ga3)", "r²SCAN": 4.97, "HSE06": 5.04, "DD-PBE0": 5.04, "HISS": 5.11, "HSE06, relaxed": 5.03}, {"member": "cell 3, site 104 (Ga3)", "r²SCAN": 4.82, "HSE06": 4.9, "DD-PBE0": 4.91, "HISS": 4.94, "HSE06, relaxed": 4.87}, {"member": "cell 3, site 144 (Ga3)", "r²SCAN": 4.46, "HSE06": 4.53, "DD-PBE0": 4.53, "HISS": 4.56, "HSE06, relaxed": 4.53}, {"member": "cell 4, site 104 (Ga3)", "r²SCAN": 4.16, "HSE06": 4.26, "DD-PBE0": 4.26, "HISS": 4.32, "HSE06, relaxed": 4.25}, {"member": "cell 4, site 93 (Ga4)", "r²SCAN": 4.6, "HSE06": 4.72, "DD-PBE0": 4.75, "HISS": 4.85, "HSE06, relaxed": 4.71}, {"member": "cell 5, site 112 (Ga3)", "r²SCAN": 4.56, "HSE06": 4.64, "DD-PBE0": 4.64, "HISS": 4.7, "HSE06, relaxed": 4.64}, {"member": "cell 5, site 136 (Ga3)", "r²SCAN": 4.39, "HSE06": 4.45, "DD-PBE0": 4.44, "HISS": 4.47, "HSE06, relaxed": 4.46}, {"member": "cell 6, site 112 (Ga3)", "r²SCAN": 4.48, "HSE06": 4.57, "DD-PBE0": 4.58, "HISS": 4.65, "HSE06, relaxed": 4.59}, {"member": "cell 6, site 126 (Ga3)", "r²SCAN": 4.66, "HSE06": 4.68, "DD-PBE0": 4.64, "HISS": 4.54, "HSE06, relaxed": 4.71}, {"member": "cell 7, site 166 (Ga3)", "r²SCAN": 4.63, "HSE06": 4.71, "DD-PBE0": 4.72, "HISS": 4.77, "HSE06, relaxed": 4.71}, {"member": "cell 7, site 179 (Ga3)", "note": "Its defect led to a lower form of the cell.", "r²SCAN": 4.84, "HSE06": 4.92, "DD-PBE0": 4.93, "HISS": 4.98, "HSE06, relaxed": 4.92}, {"member": "cell 8, site 156 (Ga3)", "r²SCAN": 4.51, "HSE06": 4.58, "DD-PBE0": 4.59, "HISS": 4.66, "HSE06, relaxed": 4.58}, {"member": "cell 8, site 83 (Ga3)", "r²SCAN": 4.75, "HSE06": 4.9, "DD-PBE0": 4.97, "HISS": 5.16, "HSE06, relaxed": 4.9}], "agreement": {"margin": 0.05, "all methods": {"on_each_member's_sign": {"agree": 16, "disagree": 0}, "on_each_pair's_order": {"agree": 93, "disagree": 7, "too_close_to_tell": 20}}, "HSE06 against r²SCAN": {"on_each_member's_sign": {"agree": 16, "disagree": 0}, "on_each_pair's_order": {"agree": 100, "disagree": 0, "too_close_to_tell": 20}, "mean_difference": 0.0813, "mean_absolute_difference_as_percent_of_the_mean_size": 1.8, "mean_absolute_difference_in_changes_between_members_as_percent_of_their_mean_size": 11.9}, "DD-PBE0 against r²SCAN": {"on_each_member's_sign": {"agree": 16, "disagree": 0}, "on_each_pair's_order": {"agree": 97, "disagree": 2, "too_close_to_tell": 21}, "mean_difference": 0.0894, "mean_absolute_difference_as_percent_of_the_mean_size": 2.0, "mean_absolute_difference_in_changes_between_members_as_percent_of_their_mean_size": 20.3}, "HISS against r²SCAN": {"on_each_member's_sign": {"agree": 16, "disagree": 0}, "on_each_pair's_order": {"agree": 93, "disagree": 7, "too_close_to_tell": 20}, "mean_difference": 0.147, "mean_absolute_difference_as_percent_of_the_mean_size": 3.5, "mean_absolute_difference_in_changes_between_members_as_percent_of_their_mean_size": 42.1}, "HSE06, relaxed against r²SCAN": {"on_each_member's_sign": {"agree": 16, "disagree": 0}, "on_each_pair's_order": {"agree": 100, "disagree": 0, "too_close_to_tell": 20}, "mean_difference": 0.08, "mean_absolute_difference_as_percent_of_the_mean_size": 1.7, "mean_absolute_difference_in_changes_between_members_as_percent_of_their_mean_size": 11.5}}}, {"quantity": "the formation energy at charge −1, in eV", "methods_and_checks": ["Plane-wave PAW DFT in our DFT code, in periodic amorphous cells of about 72 metal atoms that a learned potential quenched and r²SCAN relaxed. r²SCAN found the structures, and the hybrids are single points there. DD-PBE0 has 1/ε∞ of exact exchange, and HISS is a double range-separated hybrid. Each site is an O that was chosen at random, apart from its cell's others. \"HSE06, relaxed\" is no single point, but has each structure converged again in HSE06. At each charge DFT relaxed starting structures about the site. Where a first round of those gave a form of the wanted sort, with an even number of electrons, a learned potential proposed more. The lowest form of that sort was taken, which needn't be the lowest in the cell. Where hops were searched, it then settled, step by step, into any lower minimum that it reaches with its charge kept, either over less than 0.2 eV or, if that minimum is no hop away, by a way no higher than its lowest hop. The film wasn't annealed about it. At −1 it's the ion N³⁻ at the chosen O's site, or within 2.5 Å of it. At 0 that N has one hole, and at +1 it's bonded to a neighbouring O, wherever the two then lie. A lone N with two holes, or one that is bonded to several O, wasn't searched. A single hole counts as trapped if two atoms have at least 0.45 of its spin in r²SCAN, by Hirshfeld's moments. r²SCAN tends to spread a hole, and to distort the film too little about it. It may find none where a hybrid would, and the hybrids' single points may bind one too weakly. That, or a missed form, would make the correlation energy U too low. A formation energy has the Fermi level at the same method's conduction edge, counts N from ½N₂ and O from ½O₂ at rest, and has Kumagai and Oba's correction for a charge's images. A level (q/q′) is the Fermi level at which those charges' lowest forms tie. Unless they say otherwise, levels are counted from the same method's conduction edge in the perfect cell, with its atoms at rest, so a positive one is in the band. The valence edge is that cell's highest filled level, and a level under it means that the holes would rather be in the band. Two charges' forms may lie at different places, and what is calculated from both then includes the energy of that move. A site that has no such form, as one that traps nothing, has no value. At 30 sites of ten such defects in three compositions, r²SCAN's search was repeated with up to twice the starts and other random shakes. Of their 55 forms, 51 kept their energy within 0.05 eV. The other four differed by 0.3 to 0.5 eV (20 to 35% of r²SCAN's mean gap), two each way, so a search can miss a lower form. In cells four times as large, relaxed again in r²SCAN at the lower cutoff and with no new search, 55 formation energies moved by 0.13 eV, and 39 levels by 0.12 (root mean squares; both about 9% of that gap). Those of charged added O, of two holes and of two trapped electrons moved by up to 0.5. At the same structures, 16 r²SCAN levels differed in VASP by 0.04 eV, and 47 formation energies by 0.08 (root mean squares; 3 and 6% of that gap). From each method's conduction edge, 27 two-electron levels of added O, and of N, F or Cl in an O's place, lay on average 0.60 eV higher in r²SCAN than in the RPA with G₀W₀'s edge, and 0.42 higher in HSE06 (20 and 14% of G₀W₀'s gap). DD-PBE0's and HISS's differed from the RPA's by 2 and 4% of it (root mean squares). No energy or level of this defect in an amorphous film was compared with a measurement, so those and their trends with composition are unchecked. In crystals, the enthalpies of making Zn₃N₂, GaN and InN from their metals' oxides and N₂, with O₂ given off, were compared with measured ones, at 298 K and with r²SCAN's harmonic modes. HSE06's were 8% too low (0.39 eV for each N; a root mean square), which misses our bar of 0.2 eV, DD-PBE0's 8%, r²SCAN's 6% and HISS's 3%. HSE06's changes between metals were off by 22% of the measured changes, within our bar of 50%. In crystalline ZnO, the (0/−1) level's depth under the conduction edge was compared with a measured optical threshold. HSE06's was 45% too shallow (0.95 eV), which misses our bar of 0.3 eV, r²SCAN's 72%, DD-PBE0's 30% and HISS's 27%, though a threshold can overstate a level's depth. There HSE06 puts most of the neutral form's hole on N, as is observed. The level's change between oxides is unchecked. HSE06's gap of amorphous InGaZnO₄ is 21% under measured ones, and DD-PBE0's and HISS's are 8 to 9% over."], "members": [{"member": "cell 1, site 108 (Ga3)", "r²SCAN": 3.61, "HSE06": 3.32, "DD-PBE0": 2.81, "HISS": 3.05, "HSE06, relaxed": 3.3}, {"member": "cell 1, site 80 (Ga3)", "r²SCAN": 3.17, "HSE06": 2.88, "DD-PBE0": 2.38, "HISS": 2.62, "HSE06, relaxed": 2.86}, {"member": "cell 2, site 148 (Ga3)", "r²SCAN": 3.43, "HSE06": 3.15, "DD-PBE0": 2.65, "HISS": 2.92, "HSE06, relaxed": 3.12}, {"member": "cell 2, site 154 (Ga3)", "r²SCAN": 4.06, "HSE06": 3.81, "DD-PBE0": 3.33, "HISS": 3.61, "HSE06, relaxed": 3.79}, {"member": "cell 3, site 104 (Ga3)", "note": "Its own metals are Ga4.", "r²SCAN": 3.42, "HSE06": 3.13, "DD-PBE0": 2.65, "HISS": 2.9, "HSE06, relaxed": 3.11}, {"member": "cell 3, site 144 (Ga3)", "r²SCAN": 3.23, "HSE06": 2.93, "DD-PBE0": 2.38, "HISS": 2.51, "HSE06, relaxed": 2.91}, {"member": "cell 4, site 104 (Ga3)", "r²SCAN": 2.98, "HSE06": 2.68, "DD-PBE0": 2.16, "HISS": 2.35, "HSE06, relaxed": 2.66}, {"member": "cell 4, site 93 (Ga4)", "r²SCAN": 3.36, "HSE06": 3.07, "DD-PBE0": 2.58, "HISS": 2.85, "HSE06, relaxed": 3.04}, {"member": "cell 5, site 112 (Ga3)", "note": "Its own metals are Ga4.", "r²SCAN": 3.1, "HSE06": 2.86, "DD-PBE0": 2.4, "HISS": 2.7, "HSE06, relaxed": 2.82}, {"member": "cell 5, site 136 (Ga3)", "r²SCAN": 3.37, "HSE06": 3.04, "DD-PBE0": 2.5, "HISS": 2.64, "HSE06, relaxed": 3.02}, {"member": "cell 6, site 112 (Ga3)", "r²SCAN": 3.46, "HSE06": 3.2, "DD-PBE0": 2.7, "HISS": 2.95, "HSE06, relaxed": 3.18}, {"member": "cell 6, site 126 (Ga3)", "r²SCAN": 3.7, "HSE06": 3.36, "DD-PBE0": 2.8, "HISS": 2.89, "HSE06, relaxed": 3.33}, {"member": "cell 7, site 166 (Ga3)", "note": "Its own metals are Ga4.", "r²SCAN": 3.52, "HSE06": 3.26, "DD-PBE0": 2.78, "HISS": 3.07, "HSE06, relaxed": 3.23}, {"member": "cell 7, site 179 (Ga3)", "note": "Its defect led to a lower form of the cell.", "r²SCAN": 3.64, "HSE06": 3.37, "DD-PBE0": 2.87, "HISS": 3.12, "HSE06, relaxed": 3.34}, {"member": "cell 8, site 156 (Ga3)", "note": "Its own metals are Ga4.", "r²SCAN": 3.11, "HSE06": 2.92, "DD-PBE0": 2.5, "HISS": 2.94, "HSE06, relaxed": 2.9}, {"member": "cell 8, site 83 (Ga3)", "note": "Its own metals are Ga4.", "r²SCAN": 3.99, "HSE06": 3.7, "DD-PBE0": 3.2, "HISS": 3.49, "HSE06, relaxed": 3.67}], "agreement": {"margin": 0.05, "all methods": {"on_each_member's_sign": {"agree": 16, "disagree": 0}, "on_each_pair's_order": {"agree": 89, "disagree": 12, "too_close_to_tell": 19}}, "HSE06 against r²SCAN": {"on_each_member's_sign": {"agree": 16, "disagree": 0}, "on_each_pair's_order": {"agree": 107, "disagree": 0, "too_close_to_tell": 13}, "mean_difference": -0.279, "mean_absolute_difference_as_percent_of_the_mean_size": 8.1, "mean_absolute_difference_in_changes_between_members_as_percent_of_their_mean_size": 11.1}, "DD-PBE0 against r²SCAN": {"on_each_member's_sign": {"agree": 16, "disagree": 0}, "on_each_pair's_order": {"agree": 103, "disagree": 3, "too_close_to_tell": 14}, "mean_difference": -0.779, "mean_absolute_difference_as_percent_of_the_mean_size": 22.6, "mean_absolute_difference_in_changes_between_members_as_percent_of_their_mean_size": 21.4}, "HISS against r²SCAN": {"on_each_member's_sign": {"agree": 16, "disagree": 0}, "on_each_pair's_order": {"agree": 90, "disagree": 12, "too_close_to_tell": 18}, "mean_difference": -0.534, "mean_absolute_difference_as_percent_of_the_mean_size": 15.5, "mean_absolute_difference_in_changes_between_members_as_percent_of_their_mean_size": 45.3}, "HSE06, relaxed against r²SCAN": {"on_each_member's_sign": {"agree": 16, "disagree": 0}, "on_each_pair's_order": {"agree": 106, "disagree": 0, "too_close_to_tell": 14}, "mean_difference": -0.304, "mean_absolute_difference_as_percent_of_the_mean_size": 8.8, "mean_absolute_difference_in_changes_between_members_as_percent_of_their_mean_size": 10.8}}}, {"quantity": "the energy of filling the same site's vacancy from ½N₂, from charge 0 to −1, with electrons at the conduction edge, in eV", "methods_and_checks": ["Plane-wave PAW DFT in our DFT code, in periodic amorphous cells of about 72 metal atoms that a learned potential quenched and r²SCAN relaxed. r²SCAN found the structures, and the hybrids are single points there. DD-PBE0 has 1/ε∞ of exact exchange, and HISS is a double range-separated hybrid. Each site is an O that was chosen at random, apart from its cell's others. \"HSE06, relaxed\" is no single point, but has each structure converged again in HSE06. At each charge DFT relaxed starting structures about the site. Where a first round of those gave a form of the wanted sort, with an even number of electrons, a learned potential proposed more. The lowest form of that sort was taken, which needn't be the lowest in the cell. Where hops were searched, it then settled, step by step, into any lower minimum that it reaches with its charge kept, either over less than 0.2 eV or, if that minimum is no hop away, by a way no higher than its lowest hop. The film wasn't annealed about it. At −1 it's the ion N³⁻ at the chosen O's site, or within 2.5 Å of it. At 0 that N has one hole, and at +1 it's bonded to a neighbouring O, wherever the two then lie. A lone N with two holes, or one that is bonded to several O, wasn't searched. A single hole counts as trapped if two atoms have at least 0.45 of its spin in r²SCAN, by Hirshfeld's moments. r²SCAN tends to spread a hole, and to distort the film too little about it. It may find none where a hybrid would, and the hybrids' single points may bind one too weakly. That, or a missed form, would make the correlation energy U too low. A formation energy has the Fermi level at the same method's conduction edge, counts N from ½N₂ and O from ½O₂ at rest, and has Kumagai and Oba's correction for a charge's images. A level (q/q′) is the Fermi level at which those charges' lowest forms tie. Unless they say otherwise, levels are counted from the same method's conduction edge in the perfect cell, with its atoms at rest, so a positive one is in the band. The valence edge is that cell's highest filled level, and a level under it means that the holes would rather be in the band. Two charges' forms may lie at different places, and what is calculated from both then includes the energy of that move. A site that has no such form, as one that traps nothing, has no value. At 30 sites of ten such defects in three compositions, r²SCAN's search was repeated with up to twice the starts and other random shakes. Of their 55 forms, 51 kept their energy within 0.05 eV. The other four differed by 0.3 to 0.5 eV (20 to 35% of r²SCAN's mean gap), two each way, so a search can miss a lower form. In cells four times as large, relaxed again in r²SCAN at the lower cutoff and with no new search, 55 formation energies moved by 0.13 eV, and 39 levels by 0.12 (root mean squares; both about 9% of that gap). Those of charged added O, of two holes and of two trapped electrons moved by up to 0.5. At the same structures, 16 r²SCAN levels differed in VASP by 0.04 eV, and 47 formation energies by 0.08 (root mean squares; 3 and 6% of that gap). From each method's conduction edge, 27 two-electron levels of added O, and of N, F or Cl in an O's place, lay on average 0.60 eV higher in r²SCAN than in the RPA with G₀W₀'s edge, and 0.42 higher in HSE06 (20 and 14% of G₀W₀'s gap). DD-PBE0's and HISS's differed from the RPA's by 2 and 4% of it (root mean squares). No energy or level of this defect in an amorphous film was compared with a measurement, so those and their trends with composition are unchecked. In crystals, the enthalpies of making Zn₃N₂, GaN and InN from their metals' oxides and N₂, with O₂ given off, were compared with measured ones, at 298 K and with r²SCAN's harmonic modes. HSE06's were 8% too low (0.39 eV for each N; a root mean square), which misses our bar of 0.2 eV, DD-PBE0's 8%, r²SCAN's 6% and HISS's 3%. HSE06's changes between metals were off by 22% of the measured changes, within our bar of 50%. In crystalline ZnO, the (0/−1) level's depth under the conduction edge was compared with a measured optical threshold. HSE06's was 45% too shallow (0.95 eV), which misses our bar of 0.3 eV, r²SCAN's 72%, DD-PBE0's 30% and HISS's 27%, though a threshold can overstate a level's depth. There HSE06 puts most of the neutral form's hole on N, as is observed. The level's change between oxides is unchecked. HSE06's gap of amorphous InGaZnO₄ is 21% under measured ones, and DD-PBE0's and HISS's are 8 to 9% over."], "members": [{"member": "cell 1, site 108 (Ga3)", "r²SCAN": -0.11, "HSE06": -0.27, "DD-PBE0": -0.92, "HISS": -1.02, "HSE06, relaxed": -0.29}, {"member": "cell 1, site 80 (Ga3)", "r²SCAN": -1.34, "HSE06": -1.41, "DD-PBE0": -2.0, "HISS": -1.96, "HSE06, relaxed": -1.43}, {"member": "cell 2, site 148 (Ga3)", "r²SCAN": -1.12, "HSE06": -1.12, "DD-PBE0": -1.69, "HISS": -1.62, "HSE06, relaxed": -1.14}, {"member": "cell 2, site 154 (Ga3)", "r²SCAN": 0.23, "HSE06": 0.17, "DD-PBE0": -0.41, "HISS": -0.39, "HSE06, relaxed": 0.14}, {"member": "cell 3, site 104 (Ga3)", "r²SCAN": -0.81, "HSE06": -0.95, "DD-PBE0": -1.6, "HISS": -1.71, "HSE06, relaxed": -0.98}, {"member": "cell 3, site 144 (Ga3)", "r²SCAN": -1.18, "HSE06": -1.3, "DD-PBE0": -1.91, "HISS": -1.91, "HSE06, relaxed": -1.32}, {"member": "cell 4, site 93 (Ga4)", "r²SCAN": -0.47, "HSE06": -0.59, "DD-PBE0": -1.2, "HISS": -1.21, "HSE06, relaxed": -0.61}, {"member": "cell 5, site 112 (Ga3)", "r²SCAN": -0.79, "HSE06": -0.83, "DD-PBE0": -1.37, "HISS": -1.31, "HSE06, relaxed": -0.86}, {"member": "cell 5, site 136 (Ga3)", "r²SCAN": -1.0, "HSE06": -1.1, "DD-PBE0": -1.74, "HISS": -1.87, "HSE06, relaxed": -1.12}, {"member": "cell 6, site 112 (Ga3)", "r²SCAN": -0.94, "HSE06": -0.98, "DD-PBE0": -1.57, "HISS": -1.49, "HSE06, relaxed": -1.03}, {"member": "cell 6, site 126 (Ga3)", "r²SCAN": 0.04, "HSE06": -0.16, "DD-PBE0": -0.85, "HISS": -1.07, "HSE06, relaxed": -0.21}, {"member": "cell 7, site 166 (Ga3)", "r²SCAN": -0.69, "HSE06": -0.84, "DD-PBE0": -1.49, "HISS": -1.61, "HSE06, relaxed": -0.87}, {"member": "cell 8, site 156 (Ga3)", "r²SCAN": -1.25, "HSE06": -1.21, "DD-PBE0": -1.7, "HISS": -1.45, "HSE06, relaxed": -1.24}, {"member": "cell 8, site 83 (Ga3)", "r²SCAN": -0.03, "HSE06": -0.19, "DD-PBE0": -0.85, "HISS": -0.88, "HSE06, relaxed": -0.22}], "agreement": {"margin": 0.05, "all methods": {"on_each_member's_sign": {"agree": 11, "disagree": 1, "too_close_to_tell": 2}, "on_each_pair's_order": {"agree": 74, "disagree": 11, "too_close_to_tell": 6}}, "HSE06 against r²SCAN": {"on_each_member's_sign": {"agree": 12, "disagree": 0, "too_close_to_tell": 2}, "on_each_pair's_order": {"agree": 85, "disagree": 1, "too_close_to_tell": 5}, "mean_difference": -0.0943, "mean_absolute_difference_as_percent_of_the_mean_size": 14.0, "mean_absolute_difference_in_changes_between_members_as_percent_of_their_mean_size": 13.2}, "DD-PBE0 against r²SCAN": {"on_each_member's_sign": {"agree": 11, "disagree": 1, "too_close_to_tell": 2}, "on_each_pair's_order": {"agree": 83, "disagree": 2, "too_close_to_tell": 6}, "mean_difference": -0.703, "mean_absolute_difference_as_percent_of_the_mean_size": 98.4, "mean_absolute_difference_in_changes_between_members_as_percent_of_their_mean_size": 22.9}, "HISS against r²SCAN": {"on_each_member's_sign": {"agree": 11, "disagree": 1, "too_close_to_tell": 2}, "on_each_pair's_order": {"agree": 74, "disagree": 11, "too_close_to_tell": 6}, "mean_difference": -0.717, "mean_absolute_difference_as_percent_of_the_mean_size": 100.4, "mean_absolute_difference_in_changes_between_members_as_percent_of_their_mean_size": 43.9}, "HSE06, relaxed against r²SCAN": {"on_each_member's_sign": {"agree": 12, "disagree": 0, "too_close_to_tell": 2}, "on_each_pair's_order": {"agree": 85, "disagree": 1, "too_close_to_tell": 5}, "mean_difference": -0.123, "mean_absolute_difference_as_percent_of_the_mean_size": 17.4, "mean_absolute_difference_in_changes_between_members_as_percent_of_their_mean_size": 13.4}}}, {"quantity": "the energy of filling the same site's vacancy from ½N₂, from charge +2 to −1, with electrons at the conduction edge, in eV", "methods_and_checks": ["Plane-wave PAW DFT in our DFT code, in periodic amorphous cells of about 72 metal atoms that a learned potential quenched and r²SCAN relaxed. r²SCAN found the structures, and the hybrids are single points there. DD-PBE0 has 1/ε∞ of exact exchange, and HISS is a double range-separated hybrid. Each site is an O that was chosen at random, apart from its cell's others. \"HSE06, relaxed\" is no single point, but has each structure converged again in HSE06. At each charge DFT relaxed starting structures about the site. Where a first round of those gave a form of the wanted sort, with an even number of electrons, a learned potential proposed more. The lowest form of that sort was taken, which needn't be the lowest in the cell. Where hops were searched, it then settled, step by step, into any lower minimum that it reaches with its charge kept, either over less than 0.2 eV or, if that minimum is no hop away, by a way no higher than its lowest hop. The film wasn't annealed about it. At −1 it's the ion N³⁻ at the chosen O's site, or within 2.5 Å of it. At 0 that N has one hole, and at +1 it's bonded to a neighbouring O, wherever the two then lie. A lone N with two holes, or one that is bonded to several O, wasn't searched. A single hole counts as trapped if two atoms have at least 0.45 of its spin in r²SCAN, by Hirshfeld's moments. r²SCAN tends to spread a hole, and to distort the film too little about it. It may find none where a hybrid would, and the hybrids' single points may bind one too weakly. That, or a missed form, would make the correlation energy U too low. A formation energy has the Fermi level at the same method's conduction edge, counts N from ½N₂ and O from ½O₂ at rest, and has Kumagai and Oba's correction for a charge's images. A level (q/q′) is the Fermi level at which those charges' lowest forms tie. Unless they say otherwise, levels are counted from the same method's conduction edge in the perfect cell, with its atoms at rest, so a positive one is in the band. The valence edge is that cell's highest filled level, and a level under it means that the holes would rather be in the band. Two charges' forms may lie at different places, and what is calculated from both then includes the energy of that move. A site that has no such form, as one that traps nothing, has no value. At 30 sites of ten such defects in three compositions, r²SCAN's search was repeated with up to twice the starts and other random shakes. Of their 55 forms, 51 kept their energy within 0.05 eV. The other four differed by 0.3 to 0.5 eV (20 to 35% of r²SCAN's mean gap), two each way, so a search can miss a lower form. In cells four times as large, relaxed again in r²SCAN at the lower cutoff and with no new search, 55 formation energies moved by 0.13 eV, and 39 levels by 0.12 (root mean squares; both about 9% of that gap). Those of charged added O, of two holes and of two trapped electrons moved by up to 0.5. At the same structures, 16 r²SCAN levels differed in VASP by 0.04 eV, and 47 formation energies by 0.08 (root mean squares; 3 and 6% of that gap). From each method's conduction edge, 27 two-electron levels of added O, and of N, F or Cl in an O's place, lay on average 0.60 eV higher in r²SCAN than in the RPA with G₀W₀'s edge, and 0.42 higher in HSE06 (20 and 14% of G₀W₀'s gap). DD-PBE0's and HISS's differed from the RPA's by 2 and 4% of it (root mean squares). No energy or level of this defect in an amorphous film was compared with a measurement, so those and their trends with composition are unchecked. In crystals, the enthalpies of making Zn₃N₂, GaN and InN from their metals' oxides and N₂, with O₂ given off, were compared with measured ones, at 298 K and with r²SCAN's harmonic modes. HSE06's were 8% too low (0.39 eV for each N; a root mean square), which misses our bar of 0.2 eV, DD-PBE0's 8%, r²SCAN's 6% and HISS's 3%. HSE06's changes between metals were off by 22% of the measured changes, within our bar of 50%. In crystalline ZnO, the (0/−1) level's depth under the conduction edge was compared with a measured optical threshold. HSE06's was 45% too shallow (0.95 eV), which misses our bar of 0.3 eV, r²SCAN's 72%, DD-PBE0's 30% and HISS's 27%, though a threshold can overstate a level's depth. There HSE06 puts most of the neutral form's hole on N, as is observed. The level's change between oxides is unchecked. HSE06's gap of amorphous InGaZnO₄ is 21% under measured ones, and DD-PBE0's and HISS's are 8 to 9% over."], "members": [{"member": "cell 1, site 108 (Ga3)", "r²SCAN": -2.62, "HSE06": -3.32, "DD-PBE0": -5.06, "HISS": -4.89, "HSE06, relaxed": -3.38}, {"member": "cell 1, site 80 (Ga3)", "r²SCAN": -1.88, "HSE06": -2.54, "DD-PBE0": -4.27, "HISS": -4.07, "HSE06, relaxed": -2.6}, {"member": "cell 2, site 148 (Ga3)", "r²SCAN": -3.4, "HSE06": -3.96, "DD-PBE0": -5.57, "HISS": -5.25, "HSE06, relaxed": -4.03}, {"member": "cell 2, site 154 (Ga3)", "r²SCAN": -0.54, "HSE06": -1.17, "DD-PBE0": -2.81, "HISS": -2.57, "HSE06, relaxed": -1.25}, {"member": "cell 3, site 104 (Ga3)", "r²SCAN": -1.53, "HSE06": -2.1, "DD-PBE0": -3.75, "HISS": -3.42, "HSE06, relaxed": -2.17}, {"member": "cell 3, site 144 (Ga3)", "r²SCAN": -1.88, "HSE06": -2.51, "DD-PBE0": -4.2, "HISS": -4.03}, {"member": "cell 4, site 93 (Ga4)", "r²SCAN": -1.28, "HSE06": -1.8, "DD-PBE0": -3.33, "HISS": -2.83, "HSE06, relaxed": -1.87}, {"member": "cell 5, site 112 (Ga3)", "r²SCAN": -1.67, "HSE06": -2.15, "DD-PBE0": -3.71, "HISS": -3.29, "HSE06, relaxed": -2.26}, {"member": "cell 5, site 136 (Ga3)", "r²SCAN": -1.8, "HSE06": -2.46, "DD-PBE0": -4.2, "HISS": -4.15, "HSE06, relaxed": -2.53}, {"member": "cell 6, site 112 (Ga3)", "r²SCAN": -2.45, "HSE06": -3.0, "DD-PBE0": -4.64, "HISS": -4.27, "HSE06, relaxed": -3.18}, {"member": "cell 6, site 126 (Ga3)", "r²SCAN": -2.22, "HSE06": -2.85, "DD-PBE0": -4.54, "HISS": -4.36, "HSE06, relaxed": -3.02}, {"member": "cell 7, site 166 (Ga3)", "r²SCAN": -1.54, "HSE06": -2.13, "DD-PBE0": -3.78, "HISS": -3.51, "HSE06, relaxed": -2.19}, {"member": "cell 8, site 156 (Ga3)", "r²SCAN": -1.93, "HSE06": -2.45, "DD-PBE0": -4.02, "HISS": -3.53, "HSE06, relaxed": -2.52}, {"member": "cell 8, site 83 (Ga3)", "r²SCAN": -0.38, "HSE06": -1.16, "DD-PBE0": -2.93, "HISS": -2.82, "HSE06, relaxed": -1.24}], "agreement": {"margin": 0.05, "all methods": {"on_each_member's_sign": {"agree": 14, "disagree": 0}, "on_each_pair's_order": {"agree": 78, "disagree": 7, "too_close_to_tell": 6}}, "HSE06 against r²SCAN": {"on_each_member's_sign": {"agree": 14, "disagree": 0}, "on_each_pair's_order": {"agree": 82, "disagree": 0, "too_close_to_tell": 9}, "mean_difference": -0.606, "mean_absolute_difference_as_percent_of_the_mean_size": 33.8, "mean_absolute_difference_in_changes_between_members_as_percent_of_their_mean_size": 10.6}, "DD-PBE0 against r²SCAN": {"on_each_member's_sign": {"agree": 14, "disagree": 0}, "on_each_pair's_order": {"agree": 82, "disagree": 3, "too_close_to_tell": 6}, "mean_difference": -2.26, "mean_absolute_difference_as_percent_of_the_mean_size": 126.2, "mean_absolute_difference_in_changes_between_members_as_percent_of_their_mean_size": 20.2}, "HISS against r²SCAN": {"on_each_member's_sign": {"agree": 14, "disagree": 0}, "on_each_pair's_order": {"agree": 78, "disagree": 7, "too_close_to_tell": 6}, "mean_difference": -1.99, "mean_absolute_difference_as_percent_of_the_mean_size": 110.9, "mean_absolute_difference_in_changes_between_members_as_percent_of_their_mean_size": 38.1}, "HSE06, relaxed against r²SCAN": {"on_each_member's_sign": {"agree": 13, "disagree": 0}, "on_each_pair's_order": {"agree": 74, "disagree": 0, "too_close_to_tell": 4}, "mean_difference": -0.692, "mean_absolute_difference_as_percent_of_the_mean_size": 38.7, "mean_absolute_difference_in_changes_between_members_as_percent_of_their_mean_size": 10.8}}}]}